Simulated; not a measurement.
{"series": "Added H atoms in amorphous In–Ga–Zn oxides with Ga:Zn = 1:3", "what_changes": "In's share of the cations, and the rate of cooling where the members' names differ in it", "about": "These values are gathered from the members' own records, and the series may have further members that aren't given here. A pair of members is compared in the methods that have both. The methods disagree on it if two put it in opposite orders, each by more than any stated margin, and it's otherwise too close to tell if one is within that margin. Signs are counted likewise. A percentage is null where the mean size is within the margin. Agreement between methods doesn't show that they're right.", "quantities": [{"quantity": "the share of sites that aren't at charge +1 with the Fermi level at the conduction edge, before any hop, in %", "methods_and_checks": ["Plane-wave PAW DFT, in periodic amorphous cells of about 72 metal atoms that a learned potential quenched and r²SCAN relaxed. r²SCAN found the structures, and the hybrids are single points there. DD-PBE0 has 1/ε∞ of exact exchange, and HISS is a double range-separated hybrid. \"HSE06, relaxed\" is no single point, but has each structure converged again in HSE06. At each charge DFT relaxed starting structures about the site, and for a full shell that stayed there a learned potential proposed more. The lowest form at the site was taken, which needn't be the lowest in the cell. Where hops were searched, it then settled, step by step, into any lower minimum that it reaches with its electrons kept, either over less than 0.2 eV or, if that minimum is no hop away, by a way no higher than its lowest hop. Values are for the settled form unless they say otherwise. H was searched throughout one sphere, of radius 3.5 Å about an O, so its forms lie at different places. At +1 it's a hydroxyl. At −1 it was searched as H⁻ on metal, and separately as a hydroxyl beside two electrons that metals trap within 4.2 Å of the H, and a level takes the lower of those in each method unless it says otherwise. That second search mostly began by drawing two metals together as the O between them made way. It had no learned potential, hops or settling, so how fast its form arises is unknown, and charge 0 wasn't started from it. A formation energy has the Fermi level at the conduction edge, counts O from ½O₂ and H from ½H₂ at rest, and has Kumagai and Oba's correction for a charge's images. A level (q/q′) is the Fermi level at which those charges tie. Levels are counted from the same method's conduction edge in the perfect cell, with its atoms at rest, so a negative one is in the gap and a positive one in the band. A site that traps nothing in r²SCAN counts as a donor in the hybrids too, in which no search was made. From each method's conduction edge, 29 levels lay on average 0.57 eV higher in r²SCAN than in the RPA with G₀W₀'s edge, and 0.40 higher in HSE06 (19 and 14% of G₀W₀'s gap). DD-PBE0's and HISS's differed from the RPA's by 2 and 5% of it (root mean squares), though their gaps are 17% wider. In a larger sample r²SCAN's offset from the RPA was about 60% greater in Ga₂O₃ than in In-rich films, and HSE06's 35% (from seven and eight levels), so both probably understate a fall in levels with Ga. Shallow forms may ionise in a larger cell, and are commonest in films with little Ga. We found no measured thermodynamic level or formation energy of this defect in an amorphous film, so those and their trends with composition are unchecked. r²SCAN and HSE06 make H a shallow donor in crystalline ZnO, In₂O₃ and β-Ga₂O₃, as H or muonium is observed to be, while DD-PBE0 and HISS put its (+1/−1) level 0.3 eV under β-Ga₂O₃'s conduction edge. In dense amorphous InGaZnO₄ each method makes the lowest H⁺ stabler than the lowest H⁻ up to the conduction edge, in all eight cells, and in HSE06 no neutral atom was stable at any of 58 sites, as measured carriers and muons imply. A hydroxyl beside two trapped electrons, which was searched after that check, is stabler than the cell's lowest H⁺ at the edge in one of them in DD-PBE0 and HISS, and in none in r²SCAN or HSE06. With no bar set, H⁻'s filled level there (at the 50 or so sites where it stood out from the valence band) was on average 27% shallower in HSE06 than a measured state that grows with H but may be OH's, and 3 to 6% deeper in HISS and DD-PBE0. Five of hydrogen's harmonic wavenumbers in crystalline ZnO and In₂O₃ were 5.3% from measured ones in r²SCAN (root mean square, with the stretches' anharmonicity taken out), which just misses our bar of 5%. HSE06's gap of amorphous InGaZnO₄ is 21% under measured ones, and DD-PBE0's and HISS's are 8 to 9% over."], "members": [{"member": "In:Ga:Zn = 2:1:3, cooled at 10 K/ps", "note": "Of 28 sites.", "r²SCAN": 0.0, "HSE06": 0.0, "DD-PBE0": 4.0, "HISS": 4.0}, {"member": "In:Ga:Zn = 5:1:3, cooled at 10 K/ps", "note": "Of 24 sites.", "r²SCAN": 0.0, "HSE06": 0.0, "DD-PBE0": 0.0, "HISS": 0.0}], "agreement": {"margin": 14.0, "all methods": {"on_each_member's_sign": {"agree": 0, "disagree": 0, "too_close_to_tell": 2}, "on_each_pair's_order": {"agree": 0, "disagree": 0, "too_close_to_tell": 1}}, "HSE06 against r²SCAN": {"on_each_member's_sign": {"agree": 0, "disagree": 0, "too_close_to_tell": 2}, "on_each_pair's_order": {"agree": 0, "disagree": 0, "too_close_to_tell": 1}, "mean_difference": 0.0, "mean_absolute_difference_as_percent_of_the_mean_size": null, "mean_absolute_difference_in_changes_between_members_as_percent_of_their_mean_size": null}, "DD-PBE0 against r²SCAN": {"on_each_member's_sign": {"agree": 0, "disagree": 0, "too_close_to_tell": 2}, "on_each_pair's_order": {"agree": 0, "disagree": 0, "too_close_to_tell": 1}, "mean_difference": 2.0, "mean_absolute_difference_as_percent_of_the_mean_size": null, "mean_absolute_difference_in_changes_between_members_as_percent_of_their_mean_size": null}, "HISS against r²SCAN": {"on_each_member's_sign": {"agree": 0, "disagree": 0, "too_close_to_tell": 2}, "on_each_pair's_order": {"agree": 0, "disagree": 0, "too_close_to_tell": 1}, "mean_difference": 2.0, "mean_absolute_difference_as_percent_of_the_mean_size": null, "mean_absolute_difference_in_changes_between_members_as_percent_of_their_mean_size": null}}}, {"quantity": "the mean over sites of the level (+1/−1) from the conduction edge, in eV", "methods_and_checks": ["Plane-wave PAW DFT, in periodic amorphous cells of about 72 metal atoms that a learned potential quenched and r²SCAN relaxed. r²SCAN found the structures, and the hybrids are single points there. DD-PBE0 has 1/ε∞ of exact exchange, and HISS is a double range-separated hybrid. \"HSE06, relaxed\" is no single point, but has each structure converged again in HSE06. At each charge DFT relaxed starting structures about the site, and for a full shell that stayed there a learned potential proposed more. The lowest form at the site was taken, which needn't be the lowest in the cell. Where hops were searched, it then settled, step by step, into any lower minimum that it reaches with its electrons kept, either over less than 0.2 eV or, if that minimum is no hop away, by a way no higher than its lowest hop. Values are for the settled form unless they say otherwise. H was searched throughout one sphere, of radius 3.5 Å about an O, so its forms lie at different places. At +1 it's a hydroxyl. At −1 it was searched as H⁻ on metal, and separately as a hydroxyl beside two electrons that metals trap within 4.2 Å of the H, and a level takes the lower of those in each method unless it says otherwise. That second search mostly began by drawing two metals together as the O between them made way. It had no learned potential, hops or settling, so how fast its form arises is unknown, and charge 0 wasn't started from it. A formation energy has the Fermi level at the conduction edge, counts O from ½O₂ and H from ½H₂ at rest, and has Kumagai and Oba's correction for a charge's images. A level (q/q′) is the Fermi level at which those charges tie. Levels are counted from the same method's conduction edge in the perfect cell, with its atoms at rest, so a negative one is in the gap and a positive one in the band. A site that has no such form, as one that traps nothing, has no value. Two sites of a cell that give the same values, as where they lead to one form, count once. The methods share their sites, so they can agree on a difference that is only the sites' scatter, and the margin is only about one standard error of a difference. From each method's conduction edge, 29 levels lay on average 0.57 eV higher in r²SCAN than in the RPA with G₀W₀'s edge, and 0.40 higher in HSE06 (19 and 14% of G₀W₀'s gap). DD-PBE0's and HISS's differed from the RPA's by 2 and 5% of it (root mean squares), though their gaps are 17% wider. In a larger sample r²SCAN's offset from the RPA was about 60% greater in Ga₂O₃ than in In-rich films, and HSE06's 35% (from seven and eight levels), so both probably understate a fall in levels with Ga. Shallow forms may ionise in a larger cell, and are commonest in films with little Ga. We found no measured thermodynamic level or formation energy of this defect in an amorphous film, so those and their trends with composition are unchecked. r²SCAN and HSE06 make H a shallow donor in crystalline ZnO, In₂O₃ and β-Ga₂O₃, as H or muonium is observed to be, while DD-PBE0 and HISS put its (+1/−1) level 0.3 eV under β-Ga₂O₃'s conduction edge. In dense amorphous InGaZnO₄ each method makes the lowest H⁺ stabler than the lowest H⁻ up to the conduction edge, in all eight cells, and in HSE06 no neutral atom was stable at any of 58 sites, as measured carriers and muons imply. A hydroxyl beside two trapped electrons, which was searched after that check, is stabler than the cell's lowest H⁺ at the edge in one of them in DD-PBE0 and HISS, and in none in r²SCAN or HSE06. With no bar set, H⁻'s filled level there (at the 50 or so sites where it stood out from the valence band) was on average 27% shallower in HSE06 than a measured state that grows with H but may be OH's, and 3 to 6% deeper in HISS and DD-PBE0. Five of hydrogen's harmonic wavenumbers in crystalline ZnO and In₂O₃ were 5.3% from measured ones in r²SCAN (root mean square, with the stretches' anharmonicity taken out), which just misses our bar of 5%. HSE06's gap of amorphous InGaZnO₄ is 21% under measured ones, and DD-PBE0's and HISS's are 8 to 9% over."], "members": [{"member": "In:Ga:Zn = 2:1:3, cooled at 10 K/ps", "note": "Over 27 of 28 sites, with a standard error of about 0.04. At 12 of those 27 sites it rests on a form that is shallow in r²SCAN, with a filled level over the conduction edge or within 0.3 eV of it, and half or more of such forms ionised in a larger cell.", "r²SCAN": 0.92, "HSE06": 0.75, "DD-PBE0": 0.42, "HISS": 0.48, "HSE06, relaxed": 0.71}, {"member": "In:Ga:Zn = 5:1:3, cooled at 10 K/ps", "note": "Over 21 of 24 sites, with a standard error of about 0.03. At 16 of those 21 sites it rests on a form that is shallow in r²SCAN, with a filled level over the conduction edge or within 0.3 eV of it, and half or more of such forms ionised in a larger cell.", "r²SCAN": 1.08, "HSE06": 0.94, "DD-PBE0": 0.63, "HISS": 0.7, "HSE06, relaxed": 0.89}], "agreement": {"margin": 0.06, "all methods": {"on_each_member's_sign": {"agree": 2, "disagree": 0}, "on_each_pair's_order": {"agree": 1, "disagree": 0}}, "HSE06 against r²SCAN": {"on_each_member's_sign": {"agree": 2, "disagree": 0}, "on_each_pair's_order": {"agree": 1, "disagree": 0}, "mean_difference": -0.155, "mean_absolute_difference_as_percent_of_the_mean_size": 15.5, "mean_absolute_difference_in_changes_between_members_as_percent_of_their_mean_size": 18.7}, "DD-PBE0 against r²SCAN": {"on_each_member's_sign": {"agree": 2, "disagree": 0}, "on_each_pair's_order": {"agree": 1, "disagree": 0}, "mean_difference": -0.475, "mean_absolute_difference_as_percent_of_the_mean_size": 47.5, "mean_absolute_difference_in_changes_between_members_as_percent_of_their_mean_size": 31.2}, "HISS against r²SCAN": {"on_each_member's_sign": {"agree": 2, "disagree": 0}, "on_each_pair's_order": {"agree": 1, "disagree": 0}, "mean_difference": -0.41, "mean_absolute_difference_as_percent_of_the_mean_size": 41.0, "mean_absolute_difference_in_changes_between_members_as_percent_of_their_mean_size": 37.5}, "HSE06, relaxed against r²SCAN": {"on_each_member's_sign": {"agree": 2, "disagree": 0}, "on_each_pair's_order": {"agree": 1, "disagree": 0}, "mean_difference": -0.2, "mean_absolute_difference_as_percent_of_the_mean_size": 20.0, "mean_absolute_difference_in_changes_between_members_as_percent_of_their_mean_size": 12.5}}}, {"quantity": "the mean over sites of the level (+1/−1) from the conduction edge once each charge has made the most downhill of its lowest few hops, if any, in eV", "methods_and_checks": ["Plane-wave PAW DFT, in periodic amorphous cells of about 72 metal atoms that a learned potential quenched and r²SCAN relaxed. r²SCAN found the structures, and the hybrids are single points there. DD-PBE0 has 1/ε∞ of exact exchange, and HISS is a double range-separated hybrid. \"HSE06, relaxed\" is no single point, but has each structure converged again in HSE06. At each charge DFT relaxed starting structures about the site, and for a full shell that stayed there a learned potential proposed more. The lowest form at the site was taken, which needn't be the lowest in the cell. Where hops were searched, it then settled, step by step, into any lower minimum that it reaches with its electrons kept, either over less than 0.2 eV or, if that minimum is no hop away, by a way no higher than its lowest hop. Values are for the settled form unless they say otherwise. H was searched throughout one sphere, of radius 3.5 Å about an O, so its forms lie at different places. At +1 it's a hydroxyl. At −1 it was searched as H⁻ on metal, and separately as a hydroxyl beside two electrons that metals trap within 4.2 Å of the H, and a level takes the lower of those in each method unless it says otherwise. That second search mostly began by drawing two metals together as the O between them made way. It had no learned potential, hops or settling, so how fast its form arises is unknown, and charge 0 wasn't started from it. A formation energy has the Fermi level at the conduction edge, counts O from ½O₂ and H from ½H₂ at rest, and has Kumagai and Oba's correction for a charge's images. A level (q/q′) is the Fermi level at which those charges tie. Levels are counted from the same method's conduction edge in the perfect cell, with its atoms at rest, so a negative one is in the gap and a positive one in the band. A site that has no such form, as one that traps nothing, has no value. Two sites of a cell that give the same values, as where they lead to one form, count once. The methods share their sites, so they can agree on a difference that is only the sites' scatter, and the margin is only about one standard error of a difference. From each method's conduction edge, 29 levels lay on average 0.57 eV higher in r²SCAN than in the RPA with G₀W₀'s edge, and 0.40 higher in HSE06 (19 and 14% of G₀W₀'s gap). DD-PBE0's and HISS's differed from the RPA's by 2 and 5% of it (root mean squares), though their gaps are 17% wider. In a larger sample r²SCAN's offset from the RPA was about 60% greater in Ga₂O₃ than in In-rich films, and HSE06's 35% (from seven and eight levels), so both probably understate a fall in levels with Ga. Shallow forms may ionise in a larger cell, and are commonest in films with little Ga. We found no measured thermodynamic level or formation energy of this defect in an amorphous film, so those and their trends with composition are unchecked. r²SCAN and HSE06 make H a shallow donor in crystalline ZnO, In₂O₃ and β-Ga₂O₃, as H or muonium is observed to be, while DD-PBE0 and HISS put its (+1/−1) level 0.3 eV under β-Ga₂O₃'s conduction edge. In dense amorphous InGaZnO₄ each method makes the lowest H⁺ stabler than the lowest H⁻ up to the conduction edge, in all eight cells, and in HSE06 no neutral atom was stable at any of 58 sites, as measured carriers and muons imply. A hydroxyl beside two trapped electrons, which was searched after that check, is stabler than the cell's lowest H⁺ at the edge in one of them in DD-PBE0 and HISS, and in none in r²SCAN or HSE06. With no bar set, H⁻'s filled level there (at the 50 or so sites where it stood out from the valence band) was on average 27% shallower in HSE06 than a measured state that grows with H but may be OH's, and 3 to 6% deeper in HISS and DD-PBE0. Five of hydrogen's harmonic wavenumbers in crystalline ZnO and In₂O₃ were 5.3% from measured ones in r²SCAN (root mean square, with the stretches' anharmonicity taken out), which just misses our bar of 5%. HSE06's gap of amorphous InGaZnO₄ is 21% under measured ones, and DD-PBE0's and HISS's are 8 to 9% over."], "members": [{"member": "In:Ga:Zn = 2:1:3, cooled at 10 K/ps", "note": "Over 27 of 28 sites, with a standard error of about 0.04. At 12 of those 27 sites it rests on a form that is shallow in r²SCAN, with a filled level over the conduction edge or within 0.3 eV of it, and half or more of such forms ionised in a larger cell.", "r²SCAN": 0.92, "HSE06": 0.76, "DD-PBE0": 0.42, "HISS": 0.48, "HSE06, relaxed": 0.72}, {"member": "In:Ga:Zn = 5:1:3, cooled at 10 K/ps", "note": "Over 21 of 24 sites, with a standard error of about 0.04. At 16 of those 21 sites it rests on a form that is shallow in r²SCAN, with a filled level over the conduction edge or within 0.3 eV of it, and half or more of such forms ionised in a larger cell.", "r²SCAN": 1.09, "HSE06": 0.95, "DD-PBE0": 0.64, "HISS": 0.7, "HSE06, relaxed": 0.91}], "agreement": {"margin": 0.06, "all methods": {"on_each_member's_sign": {"agree": 2, "disagree": 0}, "on_each_pair's_order": {"agree": 1, "disagree": 0}}, "HSE06 against r²SCAN": {"on_each_member's_sign": {"agree": 2, "disagree": 0}, "on_each_pair's_order": {"agree": 1, "disagree": 0}, "mean_difference": -0.15, "mean_absolute_difference_as_percent_of_the_mean_size": 14.9, "mean_absolute_difference_in_changes_between_members_as_percent_of_their_mean_size": 11.8}, "DD-PBE0 against r²SCAN": {"on_each_member's_sign": {"agree": 2, "disagree": 0}, "on_each_pair's_order": {"agree": 1, "disagree": 0}, "mean_difference": -0.475, "mean_absolute_difference_as_percent_of_the_mean_size": 47.3, "mean_absolute_difference_in_changes_between_members_as_percent_of_their_mean_size": 29.4}, "HISS against r²SCAN": {"on_each_member's_sign": {"agree": 2, "disagree": 0}, "on_each_pair's_order": {"agree": 1, "disagree": 0}, "mean_difference": -0.415, "mean_absolute_difference_as_percent_of_the_mean_size": 41.3, "mean_absolute_difference_in_changes_between_members_as_percent_of_their_mean_size": 29.4}, "HSE06, relaxed against r²SCAN": {"on_each_member's_sign": {"agree": 2, "disagree": 0}, "on_each_pair's_order": {"agree": 1, "disagree": 0}, "mean_difference": -0.19, "mean_absolute_difference_as_percent_of_the_mean_size": 18.9, "mean_absolute_difference_in_changes_between_members_as_percent_of_their_mean_size": 11.8}}}, {"quantity": "the mean over sites of the formation energy at charge +1, in eV", "methods_and_checks": ["Plane-wave PAW DFT, in periodic amorphous cells of about 72 metal atoms that a learned potential quenched and r²SCAN relaxed. r²SCAN found the structures, and the hybrids are single points there. DD-PBE0 has 1/ε∞ of exact exchange, and HISS is a double range-separated hybrid. \"HSE06, relaxed\" is no single point, but has each structure converged again in HSE06. At each charge DFT relaxed starting structures about the site, and for a full shell that stayed there a learned potential proposed more. The lowest form at the site was taken, which needn't be the lowest in the cell. Where hops were searched, it then settled, step by step, into any lower minimum that it reaches with its electrons kept, either over less than 0.2 eV or, if that minimum is no hop away, by a way no higher than its lowest hop. Values are for the settled form unless they say otherwise. H was searched throughout one sphere, of radius 3.5 Å about an O, so its forms lie at different places. At +1 it's a hydroxyl. At −1 it was searched as H⁻ on metal, and separately as a hydroxyl beside two electrons that metals trap within 4.2 Å of the H, and a level takes the lower of those in each method unless it says otherwise. That second search mostly began by drawing two metals together as the O between them made way. It had no learned potential, hops or settling, so how fast its form arises is unknown, and charge 0 wasn't started from it. A formation energy has the Fermi level at the conduction edge, counts O from ½O₂ and H from ½H₂ at rest, and has Kumagai and Oba's correction for a charge's images. A level (q/q′) is the Fermi level at which those charges tie. Levels are counted from the same method's conduction edge in the perfect cell, with its atoms at rest, so a negative one is in the gap and a positive one in the band. A site that has no such form, as one that traps nothing, has no value. Two sites of a cell that give the same values, as where they lead to one form, count once. The methods share their sites, so they can agree on a difference that is only the sites' scatter, and the margin is only about one standard error of a difference. From each method's conduction edge, 29 levels lay on average 0.57 eV higher in r²SCAN than in the RPA with G₀W₀'s edge, and 0.40 higher in HSE06 (19 and 14% of G₀W₀'s gap). DD-PBE0's and HISS's differed from the RPA's by 2 and 5% of it (root mean squares), though their gaps are 17% wider. In a larger sample r²SCAN's offset from the RPA was about 60% greater in Ga₂O₃ than in In-rich films, and HSE06's 35% (from seven and eight levels), so both probably understate a fall in levels with Ga. Shallow forms may ionise in a larger cell, and are commonest in films with little Ga. We found no measured thermodynamic level or formation energy of this defect in an amorphous film, so those and their trends with composition are unchecked. r²SCAN and HSE06 make H a shallow donor in crystalline ZnO, In₂O₃ and β-Ga₂O₃, as H or muonium is observed to be, while DD-PBE0 and HISS put its (+1/−1) level 0.3 eV under β-Ga₂O₃'s conduction edge. In dense amorphous InGaZnO₄ each method makes the lowest H⁺ stabler than the lowest H⁻ up to the conduction edge, in all eight cells, and in HSE06 no neutral atom was stable at any of 58 sites, as measured carriers and muons imply. A hydroxyl beside two trapped electrons, which was searched after that check, is stabler than the cell's lowest H⁺ at the edge in one of them in DD-PBE0 and HISS, and in none in r²SCAN or HSE06. With no bar set, H⁻'s filled level there (at the 50 or so sites where it stood out from the valence band) was on average 27% shallower in HSE06 than a measured state that grows with H but may be OH's, and 3 to 6% deeper in HISS and DD-PBE0. Five of hydrogen's harmonic wavenumbers in crystalline ZnO and In₂O₃ were 5.3% from measured ones in r²SCAN (root mean square, with the stretches' anharmonicity taken out), which just misses our bar of 5%. HSE06's gap of amorphous InGaZnO₄ is 21% under measured ones, and DD-PBE0's and HISS's are 8 to 9% over."], "members": [{"member": "In:Ga:Zn = 2:1:3, cooled at 10 K/ps", "note": "Over 28 of 28 sites, with a standard error of about 0.04.", "r²SCAN": -0.98, "HSE06": -0.84, "DD-PBE0": -0.5, "HISS": -0.54, "HSE06, relaxed": -0.8}, {"member": "In:Ga:Zn = 5:1:3, cooled at 10 K/ps", "note": "Over 22 of 24 sites, with a standard error of about 0.05.", "r²SCAN": -1.2, "HSE06": -1.08, "DD-PBE0": -0.77, "HISS": -0.78, "HSE06, relaxed": -1.03}], "agreement": {"margin": 0.07, "all methods": {"on_each_member's_sign": {"agree": 2, "disagree": 0}, "on_each_pair's_order": {"agree": 1, "disagree": 0}}, "HSE06 against r²SCAN": {"on_each_member's_sign": {"agree": 2, "disagree": 0}, "on_each_pair's_order": {"agree": 1, "disagree": 0}, "mean_difference": 0.13, "mean_absolute_difference_as_percent_of_the_mean_size": 11.9, "mean_absolute_difference_in_changes_between_members_as_percent_of_their_mean_size": 9.1}, "DD-PBE0 against r²SCAN": {"on_each_member's_sign": {"agree": 2, "disagree": 0}, "on_each_pair's_order": {"agree": 1, "disagree": 0}, "mean_difference": 0.455, "mean_absolute_difference_as_percent_of_the_mean_size": 41.7, "mean_absolute_difference_in_changes_between_members_as_percent_of_their_mean_size": 22.7}, "HISS against r²SCAN": {"on_each_member's_sign": {"agree": 2, "disagree": 0}, "on_each_pair's_order": {"agree": 1, "disagree": 0}, "mean_difference": 0.43, "mean_absolute_difference_as_percent_of_the_mean_size": 39.4, "mean_absolute_difference_in_changes_between_members_as_percent_of_their_mean_size": 9.1}, "HSE06, relaxed against r²SCAN": {"on_each_member's_sign": {"agree": 2, "disagree": 0}, "on_each_pair's_order": {"agree": 1, "disagree": 0}, "mean_difference": 0.175, "mean_absolute_difference_as_percent_of_the_mean_size": 16.1, "mean_absolute_difference_in_changes_between_members_as_percent_of_their_mean_size": 4.5}}}, {"quantity": "the mean over sites of the formation energy at charge −1, in eV", "methods_and_checks": ["Plane-wave PAW DFT, in periodic amorphous cells of about 72 metal atoms that a learned potential quenched and r²SCAN relaxed. r²SCAN found the structures, and the hybrids are single points there. DD-PBE0 has 1/ε∞ of exact exchange, and HISS is a double range-separated hybrid. \"HSE06, relaxed\" is no single point, but has each structure converged again in HSE06. At each charge DFT relaxed starting structures about the site, and for a full shell that stayed there a learned potential proposed more. The lowest form at the site was taken, which needn't be the lowest in the cell. Where hops were searched, it then settled, step by step, into any lower minimum that it reaches with its electrons kept, either over less than 0.2 eV or, if that minimum is no hop away, by a way no higher than its lowest hop. Values are for the settled form unless they say otherwise. H was searched throughout one sphere, of radius 3.5 Å about an O, so its forms lie at different places. At +1 it's a hydroxyl. At −1 it was searched as H⁻ on metal, and separately as a hydroxyl beside two electrons that metals trap within 4.2 Å of the H, and a level takes the lower of those in each method unless it says otherwise. That second search mostly began by drawing two metals together as the O between them made way. It had no learned potential, hops or settling, so how fast its form arises is unknown, and charge 0 wasn't started from it. A formation energy has the Fermi level at the conduction edge, counts O from ½O₂ and H from ½H₂ at rest, and has Kumagai and Oba's correction for a charge's images. A level (q/q′) is the Fermi level at which those charges tie. Levels are counted from the same method's conduction edge in the perfect cell, with its atoms at rest, so a negative one is in the gap and a positive one in the band. A site that has no such form, as one that traps nothing, has no value. Two sites of a cell that give the same values, as where they lead to one form, count once. The methods share their sites, so they can agree on a difference that is only the sites' scatter, and the margin is only about one standard error of a difference. From each method's conduction edge, 29 levels lay on average 0.57 eV higher in r²SCAN than in the RPA with G₀W₀'s edge, and 0.40 higher in HSE06 (19 and 14% of G₀W₀'s gap). DD-PBE0's and HISS's differed from the RPA's by 2 and 5% of it (root mean squares), though their gaps are 17% wider. In a larger sample r²SCAN's offset from the RPA was about 60% greater in Ga₂O₃ than in In-rich films, and HSE06's 35% (from seven and eight levels), so both probably understate a fall in levels with Ga. Shallow forms may ionise in a larger cell, and are commonest in films with little Ga. We found no measured thermodynamic level or formation energy of this defect in an amorphous film, so those and their trends with composition are unchecked. r²SCAN and HSE06 make H a shallow donor in crystalline ZnO, In₂O₃ and β-Ga₂O₃, as H or muonium is observed to be, while DD-PBE0 and HISS put its (+1/−1) level 0.3 eV under β-Ga₂O₃'s conduction edge. In dense amorphous InGaZnO₄ each method makes the lowest H⁺ stabler than the lowest H⁻ up to the conduction edge, in all eight cells, and in HSE06 no neutral atom was stable at any of 58 sites, as measured carriers and muons imply. A hydroxyl beside two trapped electrons, which was searched after that check, is stabler than the cell's lowest H⁺ at the edge in one of them in DD-PBE0 and HISS, and in none in r²SCAN or HSE06. With no bar set, H⁻'s filled level there (at the 50 or so sites where it stood out from the valence band) was on average 27% shallower in HSE06 than a measured state that grows with H but may be OH's, and 3 to 6% deeper in HISS and DD-PBE0. Five of hydrogen's harmonic wavenumbers in crystalline ZnO and In₂O₃ were 5.3% from measured ones in r²SCAN (root mean square, with the stretches' anharmonicity taken out), which just misses our bar of 5%. HSE06's gap of amorphous InGaZnO₄ is 21% under measured ones, and DD-PBE0's and HISS's are 8 to 9% over."], "members": [{"member": "In:Ga:Zn = 2:1:3, cooled at 10 K/ps", "note": "Over 27 of 28 sites, with a standard error of about 0.08. At 12 of those 27 sites it rests on a form that is shallow in r²SCAN, with a filled level over the conduction edge or within 0.3 eV of it, and half or more of such forms ionised in a larger cell.", "r²SCAN": 0.87, "HSE06": 0.67, "DD-PBE0": 0.34, "HISS": 0.43, "HSE06, relaxed": 0.63}, {"member": "In:Ga:Zn = 5:1:3, cooled at 10 K/ps", "note": "Over 23 of 24 sites, with a standard error of about 0.06. At 17 of those 23 sites it rests on a form that is shallow in r²SCAN, with a filled level over the conduction edge or within 0.3 eV of it, and half or more of such forms ionised in a larger cell.", "r²SCAN": 0.99, "HSE06": 0.83, "DD-PBE0": 0.53, "HISS": 0.64, "HSE06, relaxed": 0.79}], "agreement": {"margin": 0.11, "all methods": {"on_each_member's_sign": {"agree": 2, "disagree": 0}, "on_each_pair's_order": {"agree": 1, "disagree": 0}}, "HSE06 against r²SCAN": {"on_each_member's_sign": {"agree": 2, "disagree": 0}, "on_each_pair's_order": {"agree": 1, "disagree": 0}, "mean_difference": -0.18, "mean_absolute_difference_as_percent_of_the_mean_size": 19.4, "mean_absolute_difference_in_changes_between_members_as_percent_of_their_mean_size": 33.3}, "DD-PBE0 against r²SCAN": {"on_each_member's_sign": {"agree": 2, "disagree": 0}, "on_each_pair's_order": {"agree": 1, "disagree": 0}, "mean_difference": -0.495, "mean_absolute_difference_as_percent_of_the_mean_size": 53.2, "mean_absolute_difference_in_changes_between_members_as_percent_of_their_mean_size": 58.3}, "HISS against r²SCAN": {"on_each_member's_sign": {"agree": 2, "disagree": 0}, "on_each_pair's_order": {"agree": 1, "disagree": 0}, "mean_difference": -0.395, "mean_absolute_difference_as_percent_of_the_mean_size": 42.5, "mean_absolute_difference_in_changes_between_members_as_percent_of_their_mean_size": 75.0}, "HSE06, relaxed against r²SCAN": {"on_each_member's_sign": {"agree": 2, "disagree": 0}, "on_each_pair's_order": {"agree": 1, "disagree": 0}, "mean_difference": -0.22, "mean_absolute_difference_as_percent_of_the_mean_size": 23.7, "mean_absolute_difference_in_changes_between_members_as_percent_of_their_mean_size": 33.3}}}, {"quantity": "the mean over sites of the highest filled Kohn–Sham level with over 8% on H, where that is near or over the valence edge, at charge −1, from the conduction edge, in eV", "methods_and_checks": ["Plane-wave PAW DFT, in periodic amorphous cells of about 72 metal atoms that a learned potential quenched and r²SCAN relaxed. r²SCAN found the structures, and the hybrids are single points there. DD-PBE0 has 1/ε∞ of exact exchange, and HISS is a double range-separated hybrid. \"HSE06, relaxed\" is no single point, but has each structure converged again in HSE06. At each charge DFT relaxed starting structures about the site, and for a full shell that stayed there a learned potential proposed more. The lowest form at the site was taken, which needn't be the lowest in the cell. Where hops were searched, it then settled, step by step, into any lower minimum that it reaches with its electrons kept, either over less than 0.2 eV or, if that minimum is no hop away, by a way no higher than its lowest hop. Values are for the settled form unless they say otherwise. H was searched throughout one sphere, of radius 3.5 Å about an O, so its forms lie at different places. At +1 it's a hydroxyl. At −1 it was searched as H⁻ on metal, and separately as a hydroxyl beside two electrons that metals trap within 4.2 Å of the H, and a level takes the lower of those in each method unless it says otherwise. That second search mostly began by drawing two metals together as the O between them made way. It had no learned potential, hops or settling, so how fast its form arises is unknown, and charge 0 wasn't started from it. A formation energy has the Fermi level at the conduction edge, counts O from ½O₂ and H from ½H₂ at rest, and has Kumagai and Oba's correction for a charge's images. A level (q/q′) is the Fermi level at which those charges tie. Levels are counted from the same method's conduction edge in the perfect cell, with its atoms at rest, so a negative one is in the gap and a positive one in the band. A site that has no such form, as one that traps nothing, has no value. Two sites of a cell that give the same values, as where they lead to one form, count once. The methods share their sites, so they can agree on a difference that is only the sites' scatter, and the margin is only about one standard error of a difference. From each method's conduction edge, 29 levels lay on average 0.57 eV higher in r²SCAN than in the RPA with G₀W₀'s edge, and 0.40 higher in HSE06 (19 and 14% of G₀W₀'s gap). DD-PBE0's and HISS's differed from the RPA's by 2 and 5% of it (root mean squares), though their gaps are 17% wider. In a larger sample r²SCAN's offset from the RPA was about 60% greater in Ga₂O₃ than in In-rich films, and HSE06's 35% (from seven and eight levels), so both probably understate a fall in levels with Ga. Shallow forms may ionise in a larger cell, and are commonest in films with little Ga. We found no measured thermodynamic level or formation energy of this defect in an amorphous film, so those and their trends with composition are unchecked. r²SCAN and HSE06 make H a shallow donor in crystalline ZnO, In₂O₃ and β-Ga₂O₃, as H or muonium is observed to be, while DD-PBE0 and HISS put its (+1/−1) level 0.3 eV under β-Ga₂O₃'s conduction edge. In dense amorphous InGaZnO₄ each method makes the lowest H⁺ stabler than the lowest H⁻ up to the conduction edge, in all eight cells, and in HSE06 no neutral atom was stable at any of 58 sites, as measured carriers and muons imply. A hydroxyl beside two trapped electrons, which was searched after that check, is stabler than the cell's lowest H⁺ at the edge in one of them in DD-PBE0 and HISS, and in none in r²SCAN or HSE06. With no bar set, H⁻'s filled level there (at the 50 or so sites where it stood out from the valence band) was on average 27% shallower in HSE06 than a measured state that grows with H but may be OH's, and 3 to 6% deeper in HISS and DD-PBE0. Five of hydrogen's harmonic wavenumbers in crystalline ZnO and In₂O₃ were 5.3% from measured ones in r²SCAN (root mean square, with the stretches' anharmonicity taken out), which just misses our bar of 5%. HSE06's gap of amorphous InGaZnO₄ is 21% under measured ones, and DD-PBE0's and HISS's are 8 to 9% over."], "members": [{"member": "In:Ga:Zn = 2:1:3, cooled at 10 K/ps", "note": "Over 21 of 28 sites, with a standard error of about 0.05. It leaves out any site whose level is buried in the valence band in one of these methods, and so may be too shallow.", "HSE06": -1.77, "DD-PBE0": -2.54, "HISS": -2.57, "HSE06, relaxed": -1.81}, {"member": "In:Ga:Zn = 5:1:3, cooled at 10 K/ps", "note": "Over 20 of 24 sites, with a standard error of about 0.05. It leaves out any site whose level is buried in the valence band in one of these methods, and so may be too shallow.", "r²SCAN": -0.73, "HSE06": -1.6, "DD-PBE0": -2.32, "HISS": -2.37, "HSE06, relaxed": -1.67}], "agreement": {"margin": 0.07, "all methods": {"on_each_member's_sign": {"agree": 2, "disagree": 0}, "on_each_pair's_order": {"agree": 1, "disagree": 0}}, "DD-PBE0 against HSE06": {"on_each_member's_sign": {"agree": 2, "disagree": 0}, "on_each_pair's_order": {"agree": 1, "disagree": 0}, "mean_difference": -0.745, "mean_absolute_difference_as_percent_of_the_mean_size": 44.2, "mean_absolute_difference_in_changes_between_members_as_percent_of_their_mean_size": 29.4}, "HISS against HSE06": {"on_each_member's_sign": {"agree": 2, "disagree": 0}, "on_each_pair's_order": {"agree": 1, "disagree": 0}, "mean_difference": -0.785, "mean_absolute_difference_as_percent_of_the_mean_size": 46.6, "mean_absolute_difference_in_changes_between_members_as_percent_of_their_mean_size": 17.6}, "HSE06, relaxed against HSE06": {"on_each_member's_sign": {"agree": 2, "disagree": 0}, "on_each_pair's_order": {"agree": 1, "disagree": 0}, "mean_difference": -0.055, "mean_absolute_difference_as_percent_of_the_mean_size": 3.3, "mean_absolute_difference_in_changes_between_members_as_percent_of_their_mean_size": 17.6}}}, {"quantity": "the mean over sites of the trapped electrons' Kohn–Sham level, where it's the highest filled one, at charge −1, from the conduction edge, in eV", "methods_and_checks": ["Plane-wave PAW DFT, in periodic amorphous cells of about 72 metal atoms that a learned potential quenched and r²SCAN relaxed. r²SCAN found the structures, and the hybrids are single points there. DD-PBE0 has 1/ε∞ of exact exchange, and HISS is a double range-separated hybrid. \"HSE06, relaxed\" is no single point, but has each structure converged again in HSE06. At each charge DFT relaxed starting structures about the site, and for a full shell that stayed there a learned potential proposed more. The lowest form at the site was taken, which needn't be the lowest in the cell. Where hops were searched, it then settled, step by step, into any lower minimum that it reaches with its electrons kept, either over less than 0.2 eV or, if that minimum is no hop away, by a way no higher than its lowest hop. Values are for the settled form unless they say otherwise. H was searched throughout one sphere, of radius 3.5 Å about an O, so its forms lie at different places. At +1 it's a hydroxyl. At −1 it was searched as H⁻ on metal, and separately as a hydroxyl beside two electrons that metals trap within 4.2 Å of the H, and a level takes the lower of those in each method unless it says otherwise. That second search mostly began by drawing two metals together as the O between them made way. It had no learned potential, hops or settling, so how fast its form arises is unknown, and charge 0 wasn't started from it. A formation energy has the Fermi level at the conduction edge, counts O from ½O₂ and H from ½H₂ at rest, and has Kumagai and Oba's correction for a charge's images. A level (q/q′) is the Fermi level at which those charges tie. Levels are counted from the same method's conduction edge in the perfect cell, with its atoms at rest, so a negative one is in the gap and a positive one in the band. A site that has no such form, as one that traps nothing, has no value. Two sites of a cell that give the same values, as where they lead to one form, count once. The methods share their sites, so they can agree on a difference that is only the sites' scatter, and the margin is only about one standard error of a difference. From each method's conduction edge, 29 levels lay on average 0.57 eV higher in r²SCAN than in the RPA with G₀W₀'s edge, and 0.40 higher in HSE06 (19 and 14% of G₀W₀'s gap). DD-PBE0's and HISS's differed from the RPA's by 2 and 5% of it (root mean squares), though their gaps are 17% wider. In a larger sample r²SCAN's offset from the RPA was about 60% greater in Ga₂O₃ than in In-rich films, and HSE06's 35% (from seven and eight levels), so both probably understate a fall in levels with Ga. Shallow forms may ionise in a larger cell, and are commonest in films with little Ga. We found no measured thermodynamic level or formation energy of this defect in an amorphous film, so those and their trends with composition are unchecked. r²SCAN and HSE06 make H a shallow donor in crystalline ZnO, In₂O₃ and β-Ga₂O₃, as H or muonium is observed to be, while DD-PBE0 and HISS put its (+1/−1) level 0.3 eV under β-Ga₂O₃'s conduction edge. In dense amorphous InGaZnO₄ each method makes the lowest H⁺ stabler than the lowest H⁻ up to the conduction edge, in all eight cells, and in HSE06 no neutral atom was stable at any of 58 sites, as measured carriers and muons imply. A hydroxyl beside two trapped electrons, which was searched after that check, is stabler than the cell's lowest H⁺ at the edge in one of them in DD-PBE0 and HISS, and in none in r²SCAN or HSE06. With no bar set, H⁻'s filled level there (at the 50 or so sites where it stood out from the valence band) was on average 27% shallower in HSE06 than a measured state that grows with H but may be OH's, and 3 to 6% deeper in HISS and DD-PBE0. Five of hydrogen's harmonic wavenumbers in crystalline ZnO and In₂O₃ were 5.3% from measured ones in r²SCAN (root mean square, with the stretches' anharmonicity taken out), which just misses our bar of 5%. HSE06's gap of amorphous InGaZnO₄ is 21% under measured ones, and DD-PBE0's and HISS's are 8 to 9% over."], "members": [{"member": "In:Ga:Zn = 2:1:3, cooled at 10 K/ps", "note": "Over 27 of 28 sites, with a standard error of about 0.08. It leaves out any site whose level is buried in the valence band in one of these methods, and so may be too shallow. At 14 of those 27 sites it rests on a form that is shallow in r²SCAN, with a filled level over the conduction edge or within 0.3 eV of it, and half or more of such forms ionised in a larger cell.", "r²SCAN": -0.22, "HSE06": -0.78, "DD-PBE0": -1.5, "HISS": -1.27, "HSE06, relaxed": -0.92}, {"member": "In:Ga:Zn = 5:1:3, cooled at 10 K/ps", "note": "Over 23 of 24 sites, with a standard error of about 0.07. It leaves out any site whose level is buried in the valence band in one of these methods, and so may be too shallow. At 17 of those 23 sites it rests on a form that is shallow in r²SCAN, with a filled level over the conduction edge or within 0.3 eV of it, and half or more of such forms ionised in a larger cell.", "r²SCAN": -0.08, "HSE06": -0.58, "DD-PBE0": -1.25, "HISS": -1.02, "HSE06, relaxed": -0.74}], "agreement": {"margin": 0.12, "all methods": {"on_each_member's_sign": {"agree": 1, "disagree": 0, "too_close_to_tell": 1}, "on_each_pair's_order": {"agree": 1, "disagree": 0}}, "HSE06 against r²SCAN": {"on_each_member's_sign": {"agree": 1, "disagree": 0, "too_close_to_tell": 1}, "on_each_pair's_order": {"agree": 1, "disagree": 0}, "mean_difference": -0.53, "mean_absolute_difference_as_percent_of_the_mean_size": 353.3, "mean_absolute_difference_in_changes_between_members_as_percent_of_their_mean_size": 42.9}, "DD-PBE0 against r²SCAN": {"on_each_member's_sign": {"agree": 1, "disagree": 0, "too_close_to_tell": 1}, "on_each_pair's_order": {"agree": 1, "disagree": 0}, "mean_difference": -1.23, "mean_absolute_difference_as_percent_of_the_mean_size": 816.7, "mean_absolute_difference_in_changes_between_members_as_percent_of_their_mean_size": 78.6}, "HISS against r²SCAN": {"on_each_member's_sign": {"agree": 1, "disagree": 0, "too_close_to_tell": 1}, "on_each_pair's_order": {"agree": 1, "disagree": 0}, "mean_difference": -0.995, "mean_absolute_difference_as_percent_of_the_mean_size": 663.3, "mean_absolute_difference_in_changes_between_members_as_percent_of_their_mean_size": 78.6}, "HSE06, relaxed against r²SCAN": {"on_each_member's_sign": {"agree": 1, "disagree": 0, "too_close_to_tell": 1}, "on_each_pair's_order": {"agree": 1, "disagree": 0}, "mean_difference": -0.68, "mean_absolute_difference_as_percent_of_the_mean_size": 453.3, "mean_absolute_difference_in_changes_between_members_as_percent_of_their_mean_size": 28.6}}}, {"quantity": "the mean over sites of the level (+1/−1) from the conduction edge with H⁻ alone at −1, in eV", "methods_and_checks": ["Plane-wave PAW DFT, in periodic amorphous cells of about 72 metal atoms that a learned potential quenched and r²SCAN relaxed. r²SCAN found the structures, and the hybrids are single points there. DD-PBE0 has 1/ε∞ of exact exchange, and HISS is a double range-separated hybrid. \"HSE06, relaxed\" is no single point, but has each structure converged again in HSE06. At each charge DFT relaxed starting structures about the site, and for a full shell that stayed there a learned potential proposed more. The lowest form at the site was taken, which needn't be the lowest in the cell. Where hops were searched, it then settled, step by step, into any lower minimum that it reaches with its electrons kept, either over less than 0.2 eV or, if that minimum is no hop away, by a way no higher than its lowest hop. Values are for the settled form unless they say otherwise. H was searched throughout one sphere, of radius 3.5 Å about an O, so its forms lie at different places. At +1 it's a hydroxyl. At −1 it was searched as H⁻ on metal, and separately as a hydroxyl beside two electrons that metals trap within 4.2 Å of the H, and a level takes the lower of those in each method unless it says otherwise. That second search mostly began by drawing two metals together as the O between them made way. It had no learned potential, hops or settling, so how fast its form arises is unknown, and charge 0 wasn't started from it. A formation energy has the Fermi level at the conduction edge, counts O from ½O₂ and H from ½H₂ at rest, and has Kumagai and Oba's correction for a charge's images. A level (q/q′) is the Fermi level at which those charges tie. Levels are counted from the same method's conduction edge in the perfect cell, with its atoms at rest, so a negative one is in the gap and a positive one in the band. A site that has no such form, as one that traps nothing, has no value. Two sites of a cell that give the same values, as where they lead to one form, count once. The methods share their sites, so they can agree on a difference that is only the sites' scatter, and the margin is only about one standard error of a difference. From each method's conduction edge, 29 levels lay on average 0.57 eV higher in r²SCAN than in the RPA with G₀W₀'s edge, and 0.40 higher in HSE06 (19 and 14% of G₀W₀'s gap). DD-PBE0's and HISS's differed from the RPA's by 2 and 5% of it (root mean squares), though their gaps are 17% wider. In a larger sample r²SCAN's offset from the RPA was about 60% greater in Ga₂O₃ than in In-rich films, and HSE06's 35% (from seven and eight levels), so both probably understate a fall in levels with Ga. Shallow forms may ionise in a larger cell, and are commonest in films with little Ga. We found no measured thermodynamic level or formation energy of this defect in an amorphous film, so those and their trends with composition are unchecked. r²SCAN and HSE06 make H a shallow donor in crystalline ZnO, In₂O₃ and β-Ga₂O₃, as H or muonium is observed to be, while DD-PBE0 and HISS put its (+1/−1) level 0.3 eV under β-Ga₂O₃'s conduction edge. In dense amorphous InGaZnO₄ each method makes the lowest H⁺ stabler than the lowest H⁻ up to the conduction edge, in all eight cells, and in HSE06 no neutral atom was stable at any of 58 sites, as measured carriers and muons imply. A hydroxyl beside two trapped electrons, which was searched after that check, is stabler than the cell's lowest H⁺ at the edge in one of them in DD-PBE0 and HISS, and in none in r²SCAN or HSE06. With no bar set, H⁻'s filled level there (at the 50 or so sites where it stood out from the valence band) was on average 27% shallower in HSE06 than a measured state that grows with H but may be OH's, and 3 to 6% deeper in HISS and DD-PBE0. Five of hydrogen's harmonic wavenumbers in crystalline ZnO and In₂O₃ were 5.3% from measured ones in r²SCAN (root mean square, with the stretches' anharmonicity taken out), which just misses our bar of 5%. HSE06's gap of amorphous InGaZnO₄ is 21% under measured ones, and DD-PBE0's and HISS's are 8 to 9% over."], "members": [{"member": "In:Ga:Zn = 2:1:3, cooled at 10 K/ps", "note": "Over 27 of 28 sites, with a standard error of about 0.04.", "r²SCAN": 1.14, "HSE06": 1.01, "DD-PBE0": 0.67, "HISS": 0.68, "HSE06, relaxed": 0.97}, {"member": "In:Ga:Zn = 5:1:3, cooled at 10 K/ps", "note": "Over 22 of 24 sites, with a standard error of about 0.04.", "r²SCAN": 1.36, "HSE06": 1.24, "DD-PBE0": 0.92, "HISS": 0.9, "HSE06, relaxed": 1.2}], "agreement": {"margin": 0.06, "all methods": {"on_each_member's_sign": {"agree": 2, "disagree": 0}, "on_each_pair's_order": {"agree": 1, "disagree": 0}}, "HSE06 against r²SCAN": {"on_each_member's_sign": {"agree": 2, "disagree": 0}, "on_each_pair's_order": {"agree": 1, "disagree": 0}, "mean_difference": -0.125, "mean_absolute_difference_as_percent_of_the_mean_size": 10.0, "mean_absolute_difference_in_changes_between_members_as_percent_of_their_mean_size": 4.5}, "DD-PBE0 against r²SCAN": {"on_each_member's_sign": {"agree": 2, "disagree": 0}, "on_each_pair's_order": {"agree": 1, "disagree": 0}, "mean_difference": -0.455, "mean_absolute_difference_as_percent_of_the_mean_size": 36.4, "mean_absolute_difference_in_changes_between_members_as_percent_of_their_mean_size": 13.6}, "HISS against r²SCAN": {"on_each_member's_sign": {"agree": 2, "disagree": 0}, "on_each_pair's_order": {"agree": 1, "disagree": 0}, "mean_difference": -0.46, "mean_absolute_difference_as_percent_of_the_mean_size": 36.8, "mean_absolute_difference_in_changes_between_members_as_percent_of_their_mean_size": 0.0}, "HSE06, relaxed against r²SCAN": {"on_each_member's_sign": {"agree": 2, "disagree": 0}, "on_each_pair's_order": {"agree": 1, "disagree": 0}, "mean_difference": -0.165, "mean_absolute_difference_as_percent_of_the_mean_size": 13.2, "mean_absolute_difference_in_changes_between_members_as_percent_of_their_mean_size": 4.5}}}, {"quantity": "the mean over sites of the formation energy at charge −1 with H⁻ alone, in eV", "methods_and_checks": ["Plane-wave PAW DFT, in periodic amorphous cells of about 72 metal atoms that a learned potential quenched and r²SCAN relaxed. r²SCAN found the structures, and the hybrids are single points there. DD-PBE0 has 1/ε∞ of exact exchange, and HISS is a double range-separated hybrid. \"HSE06, relaxed\" is no single point, but has each structure converged again in HSE06. At each charge DFT relaxed starting structures about the site, and for a full shell that stayed there a learned potential proposed more. The lowest form at the site was taken, which needn't be the lowest in the cell. Where hops were searched, it then settled, step by step, into any lower minimum that it reaches with its electrons kept, either over less than 0.2 eV or, if that minimum is no hop away, by a way no higher than its lowest hop. Values are for the settled form unless they say otherwise. H was searched throughout one sphere, of radius 3.5 Å about an O, so its forms lie at different places. At +1 it's a hydroxyl. At −1 it was searched as H⁻ on metal, and separately as a hydroxyl beside two electrons that metals trap within 4.2 Å of the H, and a level takes the lower of those in each method unless it says otherwise. That second search mostly began by drawing two metals together as the O between them made way. It had no learned potential, hops or settling, so how fast its form arises is unknown, and charge 0 wasn't started from it. A formation energy has the Fermi level at the conduction edge, counts O from ½O₂ and H from ½H₂ at rest, and has Kumagai and Oba's correction for a charge's images. A level (q/q′) is the Fermi level at which those charges tie. Levels are counted from the same method's conduction edge in the perfect cell, with its atoms at rest, so a negative one is in the gap and a positive one in the band. A site that has no such form, as one that traps nothing, has no value. Two sites of a cell that give the same values, as where they lead to one form, count once. The methods share their sites, so they can agree on a difference that is only the sites' scatter, and the margin is only about one standard error of a difference. From each method's conduction edge, 29 levels lay on average 0.57 eV higher in r²SCAN than in the RPA with G₀W₀'s edge, and 0.40 higher in HSE06 (19 and 14% of G₀W₀'s gap). DD-PBE0's and HISS's differed from the RPA's by 2 and 5% of it (root mean squares), though their gaps are 17% wider. In a larger sample r²SCAN's offset from the RPA was about 60% greater in Ga₂O₃ than in In-rich films, and HSE06's 35% (from seven and eight levels), so both probably understate a fall in levels with Ga. Shallow forms may ionise in a larger cell, and are commonest in films with little Ga. We found no measured thermodynamic level or formation energy of this defect in an amorphous film, so those and their trends with composition are unchecked. r²SCAN and HSE06 make H a shallow donor in crystalline ZnO, In₂O₃ and β-Ga₂O₃, as H or muonium is observed to be, while DD-PBE0 and HISS put its (+1/−1) level 0.3 eV under β-Ga₂O₃'s conduction edge. In dense amorphous InGaZnO₄ each method makes the lowest H⁺ stabler than the lowest H⁻ up to the conduction edge, in all eight cells, and in HSE06 no neutral atom was stable at any of 58 sites, as measured carriers and muons imply. A hydroxyl beside two trapped electrons, which was searched after that check, is stabler than the cell's lowest H⁺ at the edge in one of them in DD-PBE0 and HISS, and in none in r²SCAN or HSE06. With no bar set, H⁻'s filled level there (at the 50 or so sites where it stood out from the valence band) was on average 27% shallower in HSE06 than a measured state that grows with H but may be OH's, and 3 to 6% deeper in HISS and DD-PBE0. Five of hydrogen's harmonic wavenumbers in crystalline ZnO and In₂O₃ were 5.3% from measured ones in r²SCAN (root mean square, with the stretches' anharmonicity taken out), which just misses our bar of 5%. HSE06's gap of amorphous InGaZnO₄ is 21% under measured ones, and DD-PBE0's and HISS's are 8 to 9% over."], "members": [{"member": "In:Ga:Zn = 2:1:3, cooled at 10 K/ps", "note": "Over 26 of 28 sites, with a standard error of about 0.06.", "r²SCAN": 1.3, "HSE06": 1.18, "DD-PBE0": 0.83, "HISS": 0.83, "HSE06, relaxed": 1.15}, {"member": "In:Ga:Zn = 5:1:3, cooled at 10 K/ps", "note": "Over 24 of 24 sites, with a standard error of about 0.04.", "r²SCAN": 1.54, "HSE06": 1.41, "DD-PBE0": 1.08, "HISS": 1.03, "HSE06, relaxed": 1.37}], "agreement": {"margin": 0.09, "all methods": {"on_each_member's_sign": {"agree": 2, "disagree": 0}, "on_each_pair's_order": {"agree": 1, "disagree": 0}}, "HSE06 against r²SCAN": {"on_each_member's_sign": {"agree": 2, "disagree": 0}, "on_each_pair's_order": {"agree": 1, "disagree": 0}, "mean_difference": -0.125, "mean_absolute_difference_as_percent_of_the_mean_size": 8.8, "mean_absolute_difference_in_changes_between_members_as_percent_of_their_mean_size": 4.2}, "DD-PBE0 against r²SCAN": {"on_each_member's_sign": {"agree": 2, "disagree": 0}, "on_each_pair's_order": {"agree": 1, "disagree": 0}, "mean_difference": -0.465, "mean_absolute_difference_as_percent_of_the_mean_size": 32.7, "mean_absolute_difference_in_changes_between_members_as_percent_of_their_mean_size": 4.2}, "HISS against r²SCAN": {"on_each_member's_sign": {"agree": 2, "disagree": 0}, "on_each_pair's_order": {"agree": 1, "disagree": 0}, "mean_difference": -0.49, "mean_absolute_difference_as_percent_of_the_mean_size": 34.5, "mean_absolute_difference_in_changes_between_members_as_percent_of_their_mean_size": 16.7}, "HSE06, relaxed against r²SCAN": {"on_each_member's_sign": {"agree": 2, "disagree": 0}, "on_each_pair's_order": {"agree": 1, "disagree": 0}, "mean_difference": -0.16, "mean_absolute_difference_as_percent_of_the_mean_size": 11.3, "mean_absolute_difference_in_changes_between_members_as_percent_of_their_mean_size": 8.3}}}, {"quantity": "the mean over sites of the energy at charge −1 of the hydroxyl beside trapped electrons, over H⁻'s, in eV", "methods_and_checks": ["Plane-wave PAW DFT, in periodic amorphous cells of about 72 metal atoms that a learned potential quenched and r²SCAN relaxed. r²SCAN found the structures, and the hybrids are single points there. DD-PBE0 has 1/ε∞ of exact exchange, and HISS is a double range-separated hybrid. \"HSE06, relaxed\" is no single point, but has each structure converged again in HSE06. At each charge DFT relaxed starting structures about the site, and for a full shell that stayed there a learned potential proposed more. The lowest form at the site was taken, which needn't be the lowest in the cell. Where hops were searched, it then settled, step by step, into any lower minimum that it reaches with its electrons kept, either over less than 0.2 eV or, if that minimum is no hop away, by a way no higher than its lowest hop. Values are for the settled form unless they say otherwise. H was searched throughout one sphere, of radius 3.5 Å about an O, so its forms lie at different places. At +1 it's a hydroxyl. At −1 it was searched as H⁻ on metal, and separately as a hydroxyl beside two electrons that metals trap within 4.2 Å of the H, and a level takes the lower of those in each method unless it says otherwise. That second search mostly began by drawing two metals together as the O between them made way. It had no learned potential, hops or settling, so how fast its form arises is unknown, and charge 0 wasn't started from it. A formation energy has the Fermi level at the conduction edge, counts O from ½O₂ and H from ½H₂ at rest, and has Kumagai and Oba's correction for a charge's images. A level (q/q′) is the Fermi level at which those charges tie. Levels are counted from the same method's conduction edge in the perfect cell, with its atoms at rest, so a negative one is in the gap and a positive one in the band. A site that has no such form, as one that traps nothing, has no value. Two sites of a cell that give the same values, as where they lead to one form, count once. The methods share their sites, so they can agree on a difference that is only the sites' scatter, and the margin is only about one standard error of a difference. From each method's conduction edge, 29 levels lay on average 0.57 eV higher in r²SCAN than in the RPA with G₀W₀'s edge, and 0.40 higher in HSE06 (19 and 14% of G₀W₀'s gap). DD-PBE0's and HISS's differed from the RPA's by 2 and 5% of it (root mean squares), though their gaps are 17% wider. In a larger sample r²SCAN's offset from the RPA was about 60% greater in Ga₂O₃ than in In-rich films, and HSE06's 35% (from seven and eight levels), so both probably understate a fall in levels with Ga. Shallow forms may ionise in a larger cell, and are commonest in films with little Ga. We found no measured thermodynamic level or formation energy of this defect in an amorphous film, so those and their trends with composition are unchecked. r²SCAN and HSE06 make H a shallow donor in crystalline ZnO, In₂O₃ and β-Ga₂O₃, as H or muonium is observed to be, while DD-PBE0 and HISS put its (+1/−1) level 0.3 eV under β-Ga₂O₃'s conduction edge. In dense amorphous InGaZnO₄ each method makes the lowest H⁺ stabler than the lowest H⁻ up to the conduction edge, in all eight cells, and in HSE06 no neutral atom was stable at any of 58 sites, as measured carriers and muons imply. A hydroxyl beside two trapped electrons, which was searched after that check, is stabler than the cell's lowest H⁺ at the edge in one of them in DD-PBE0 and HISS, and in none in r²SCAN or HSE06. With no bar set, H⁻'s filled level there (at the 50 or so sites where it stood out from the valence band) was on average 27% shallower in HSE06 than a measured state that grows with H but may be OH's, and 3 to 6% deeper in HISS and DD-PBE0. Five of hydrogen's harmonic wavenumbers in crystalline ZnO and In₂O₃ were 5.3% from measured ones in r²SCAN (root mean square, with the stretches' anharmonicity taken out), which just misses our bar of 5%. HSE06's gap of amorphous InGaZnO₄ is 21% under measured ones, and DD-PBE0's and HISS's are 8 to 9% over."], "members": [{"member": "In:Ga:Zn = 2:1:3, cooled at 10 K/ps", "note": "Over 26 of 28 sites, with a standard error of about 0.08. At 14 of those 26 sites it rests on a form that is shallow in r²SCAN, with a filled level over the conduction edge or within 0.3 eV of it, and half or more of such forms ionised in a larger cell.", "r²SCAN": -0.42, "HSE06": -0.5, "DD-PBE0": -0.48, "HISS": -0.37, "HSE06, relaxed": -0.51}, {"member": "In:Ga:Zn = 5:1:3, cooled at 10 K/ps", "note": "Over 23 of 24 sites, with a standard error of about 0.07. At 17 of those 23 sites it rests on a form that is shallow in r²SCAN, with a filled level over the conduction edge or within 0.3 eV of it, and half or more of such forms ionised in a larger cell.", "r²SCAN": -0.55, "HSE06": -0.57, "DD-PBE0": -0.55, "HISS": -0.36, "HSE06, relaxed": -0.58}], "agreement": {"margin": 0.11, "all methods": {"on_each_member's_sign": {"agree": 2, "disagree": 0}, "on_each_pair's_order": {"agree": 0, "disagree": 0, "too_close_to_tell": 1}}, "HSE06 against r²SCAN": {"on_each_member's_sign": {"agree": 2, "disagree": 0}, "on_each_pair's_order": {"agree": 0, "disagree": 0, "too_close_to_tell": 1}, "mean_difference": -0.05, "mean_absolute_difference_as_percent_of_the_mean_size": 10.3, "mean_absolute_difference_in_changes_between_members_as_percent_of_their_mean_size": 46.2}, "DD-PBE0 against r²SCAN": {"on_each_member's_sign": {"agree": 2, "disagree": 0}, "on_each_pair's_order": {"agree": 0, "disagree": 0, "too_close_to_tell": 1}, "mean_difference": -0.03, "mean_absolute_difference_as_percent_of_the_mean_size": 6.2, "mean_absolute_difference_in_changes_between_members_as_percent_of_their_mean_size": 46.2}, "HISS against r²SCAN": {"on_each_member's_sign": {"agree": 2, "disagree": 0}, "on_each_pair's_order": {"agree": 0, "disagree": 0, "too_close_to_tell": 1}, "mean_difference": 0.12, "mean_absolute_difference_as_percent_of_the_mean_size": 24.7, "mean_absolute_difference_in_changes_between_members_as_percent_of_their_mean_size": 107.7}, "HSE06, relaxed against r²SCAN": {"on_each_member's_sign": {"agree": 2, "disagree": 0}, "on_each_pair's_order": {"agree": 0, "disagree": 0, "too_close_to_tell": 1}, "mean_difference": -0.06, "mean_absolute_difference_as_percent_of_the_mean_size": 12.4, "mean_absolute_difference_in_changes_between_members_as_percent_of_their_mean_size": 46.2}}}, {"quantity": "the mean over sites of the barrier of the lowest hop found at charge +1 (the proton moves to another O), in eV", "methods_and_checks": ["Plane-wave PAW DFT, in periodic amorphous cells of about 72 metal atoms that a learned potential quenched and r²SCAN relaxed. r²SCAN found the structures, and the hybrids are single points there. DD-PBE0 has 1/ε∞ of exact exchange, and HISS is a double range-separated hybrid. \"HSE06, relaxed\" is no single point, but has each structure converged again in HSE06. At each charge DFT relaxed starting structures about the site, and for a full shell that stayed there a learned potential proposed more. The lowest form at the site was taken, which needn't be the lowest in the cell. Where hops were searched, it then settled, step by step, into any lower minimum that it reaches with its electrons kept, either over less than 0.2 eV or, if that minimum is no hop away, by a way no higher than its lowest hop. Values are for the settled form unless they say otherwise. H was searched throughout one sphere, of radius 3.5 Å about an O, so its forms lie at different places. At +1 it's a hydroxyl. At −1 it was searched as H⁻ on metal, and separately as a hydroxyl beside two electrons that metals trap within 4.2 Å of the H, and a level takes the lower of those in each method unless it says otherwise. That second search mostly began by drawing two metals together as the O between them made way. It had no learned potential, hops or settling, so how fast its form arises is unknown, and charge 0 wasn't started from it. A hop moves an O or H by over 1.5 Å to another site, or changes what an H is bonded to. It keeps any trapped electrons at every minimum and saddle on its way, and in r²SCAN has a barrier back of at least 0.15 eV. Its barrier is r²SCAN's highest saddle over the start, with no zero-point energy or correction for images. Where it has several, those within 0.1 eV of that one were tested too, and some lower ones, as where its prefactor is large. Its rate adds the waiting time over any of them that lengthens the wait by a quarter or more in some method. An untested one may still be the slowest. A rate is along that one way, and counts no time in any minimum but the start. A hop's end may fall further. A single hop may be undone, so these aren't the activation energies of diffusion. A hop is a site's lowest of its sort in r²SCAN, even where the defect would sooner ionise. A site has no value where none of that sort was converged, and may have none where its search suggests a lower one, so those that have one needn't be typical. Nor has it one in a method in which the hop is shallow, with a filled level at its start or a counted saddle over the conduction edge or within 0.3 eV of it. Two sites of a cell that give the same values, as where they lead to one form, count once. The methods share their sites, so they can agree on a difference that is only the sites' scatter, and the margin is only about one standard error of a difference. Against the RPA at the same structures, 36 barriers of defects with H were on average 12% lower in r²SCAN, and 7 to 8% in HSE06 and DD-PBE0, while HISS's scattered by 12%. For 24 of bare vacancies, the root mean square difference was 5% in HSE06 and DD-PBE0, 10% in r²SCAN and 14% in HISS. Converged again in cells eight times as large, in r²SCAN at the lower cutoff, 61 barriers moved by 0.10 eV (root mean square; 12% of their mean), and most where the defect rearranges the film widely. Nine more had saddles whose filled level lay over r²SCAN's conduction edge or within 0.3 eV of it, and at least four of those ionised. Even with their electrons kept at the defect, the nine fell by 25% on average (17% in HSE06 at those structures), and two by over 75%. We found no measurement of single hops in a film, or of H⁻'s, so only H⁺'s long-range diffusion was tested. For H⁺ in crystalline In₂O₃, HSE06's diffusivity at 450 °C was 6 times the measured one, within our bar of 30 times, but its activation energy was 44% (0.21 eV) too high, which misses our bar of 25%. In amorphous InGaZnO₄, HSE06's diffusivity (a geometric mean of eight cells) was off from four measured ones by a factor of 12 (from the logarithms' root mean square), within the bar of 30, being about 12 times too low at 100 °C and 19 times too high at 400. Its activation energy was 54% (0.44 eV) over the slope through those four, which misses the bar of 25%, and the other methods' were 46 to 68% over. The search was widened after the first comparison, in which HSE06 had a factor of 14 and 61%. The four are from one study, by way of a later paper's figure, of films rich in H whose ratio we took to be 1:1:1, and don't lie on one line: deuterium's slope up to 200 °C is 0.89 eV, and H's from 300 °C is 1.29. In crystalline ZnO, where we set no bar as measured slopes disagree, HSE06's diffusivity at 300 °C was about 85 times two measured ones, which traps may lower. Models of films' anneals and transistors' drift that were built on like calculations have missed their tests against measurements."], "members": [{"member": "In:Ga:Zn = 2:1:3, cooled at 10 K/ps", "note": "Over 25 of 28 sites, with a standard error of about 0.04.", "r²SCAN": 0.52, "HSE06": 0.54, "DD-PBE0": 0.54, "HISS": 0.59, "HSE06, relaxed": 0.54}, {"member": "In:Ga:Zn = 5:1:3, cooled at 10 K/ps", "note": "Over 19 of 24 sites, with a standard error of about 0.05.", "r²SCAN": 0.69, "HSE06": 0.72, "DD-PBE0": 0.73, "HISS": 0.8, "HSE06, relaxed": 0.72}], "agreement": {"margin": 0.07, "all methods": {"on_each_member's_sign": {"agree": 2, "disagree": 0}, "on_each_pair's_order": {"agree": 1, "disagree": 0}}, "HSE06 against r²SCAN": {"on_each_member's_sign": {"agree": 2, "disagree": 0}, "on_each_pair's_order": {"agree": 1, "disagree": 0}, "mean_difference": 0.025, "mean_absolute_difference_as_percent_of_the_mean_size": 4.1, "mean_absolute_difference_in_changes_between_members_as_percent_of_their_mean_size": 5.9}, "DD-PBE0 against r²SCAN": {"on_each_member's_sign": {"agree": 2, "disagree": 0}, "on_each_pair's_order": {"agree": 1, "disagree": 0}, "mean_difference": 0.03, "mean_absolute_difference_as_percent_of_the_mean_size": 5.0, "mean_absolute_difference_in_changes_between_members_as_percent_of_their_mean_size": 11.8}, "HISS against r²SCAN": {"on_each_member's_sign": {"agree": 2, "disagree": 0}, "on_each_pair's_order": {"agree": 1, "disagree": 0}, "mean_difference": 0.09, "mean_absolute_difference_as_percent_of_the_mean_size": 14.9, "mean_absolute_difference_in_changes_between_members_as_percent_of_their_mean_size": 23.5}, "HSE06, relaxed against r²SCAN": {"on_each_member's_sign": {"agree": 2, "disagree": 0}, "on_each_pair's_order": {"agree": 1, "disagree": 0}, "mean_difference": 0.025, "mean_absolute_difference_as_percent_of_the_mean_size": 4.1, "mean_absolute_difference_in_changes_between_members_as_percent_of_their_mean_size": 5.9}}}, {"quantity": "the mean over sites of log10 of the rate per second of the lowest hop found at charge +1 (the proton moves to another O), at 400 °C", "methods_and_checks": ["Plane-wave PAW DFT, in periodic amorphous cells of about 72 metal atoms that a learned potential quenched and r²SCAN relaxed. r²SCAN found the structures, and the hybrids are single points there. DD-PBE0 has 1/ε∞ of exact exchange, and HISS is a double range-separated hybrid. \"HSE06, relaxed\" is no single point, but has each structure converged again in HSE06. At each charge DFT relaxed starting structures about the site, and for a full shell that stayed there a learned potential proposed more. The lowest form at the site was taken, which needn't be the lowest in the cell. Where hops were searched, it then settled, step by step, into any lower minimum that it reaches with its electrons kept, either over less than 0.2 eV or, if that minimum is no hop away, by a way no higher than its lowest hop. Values are for the settled form unless they say otherwise. H was searched throughout one sphere, of radius 3.5 Å about an O, so its forms lie at different places. At +1 it's a hydroxyl. At −1 it was searched as H⁻ on metal, and separately as a hydroxyl beside two electrons that metals trap within 4.2 Å of the H, and a level takes the lower of those in each method unless it says otherwise. That second search mostly began by drawing two metals together as the O between them made way. It had no learned potential, hops or settling, so how fast its form arises is unknown, and charge 0 wasn't started from it. A hop moves an O or H by over 1.5 Å to another site, or changes what an H is bonded to. It keeps any trapped electrons at every minimum and saddle on its way, and in r²SCAN has a barrier back of at least 0.15 eV. Its barrier is r²SCAN's highest saddle over the start, with no zero-point energy or correction for images. Where it has several, those within 0.1 eV of that one were tested too, and some lower ones, as where its prefactor is large. Its rate adds the waiting time over any of them that lengthens the wait by a quarter or more in some method. An untested one may still be the slowest. A rate is along that one way, and counts no time in any minimum but the start. A hop's end may fall further. A single hop may be undone, so these aren't the activation energies of diffusion. A hop is a site's lowest of its sort in r²SCAN, even where the defect would sooner ionise. A site has no value where none of that sort was converged, and may have none where its search suggests a lower one, so those that have one needn't be typical. Nor has it one in a method in which the hop is shallow, with a filled level at its start or a counted saddle over the conduction edge or within 0.3 eV of it. Rates are from harmonic transition-state theory with quantum modes and no thermal expansion, times Skodje and Truhlar's tunnelling factor for a parabolic barrier. A prefactor is one saddle's rate divided by exp(−barrier/kT), so it includes the zero-point energy, which the barrier leaves out. Every method's rate has r²SCAN's prefactor, in which any other mode within 15 cm⁻¹ of zero counts as 15. Two sites of a cell that give the same values, as where they lead to one form, count once. The methods share their sites, so they can agree on a difference that is only the sites' scatter, and the margin is only about one standard error of a difference. Against the RPA at the same structures, 36 barriers of defects with H were on average 12% lower in r²SCAN, and 7 to 8% in HSE06 and DD-PBE0, while HISS's scattered by 12%. For 24 of bare vacancies, the root mean square difference was 5% in HSE06 and DD-PBE0, 10% in r²SCAN and 14% in HISS. Converged again in cells eight times as large, in r²SCAN at the lower cutoff, 61 barriers moved by 0.10 eV (root mean square; 12% of their mean), and most where the defect rearranges the film widely. Nine more had saddles whose filled level lay over r²SCAN's conduction edge or within 0.3 eV of it, and at least four of those ionised. Even with their electrons kept at the defect, the nine fell by 25% on average (17% in HSE06 at those structures), and two by over 75%. We found no measurement of single hops in a film, or of H⁻'s, so only H⁺'s long-range diffusion was tested. For H⁺ in crystalline In₂O₃, HSE06's diffusivity at 450 °C was 6 times the measured one, within our bar of 30 times, but its activation energy was 44% (0.21 eV) too high, which misses our bar of 25%. In amorphous InGaZnO₄, HSE06's diffusivity (a geometric mean of eight cells) was off from four measured ones by a factor of 12 (from the logarithms' root mean square), within the bar of 30, being about 12 times too low at 100 °C and 19 times too high at 400. Its activation energy was 54% (0.44 eV) over the slope through those four, which misses the bar of 25%, and the other methods' were 46 to 68% over. The search was widened after the first comparison, in which HSE06 had a factor of 14 and 61%. The four are from one study, by way of a later paper's figure, of films rich in H whose ratio we took to be 1:1:1, and don't lie on one line: deuterium's slope up to 200 °C is 0.89 eV, and H's from 300 °C is 1.29. In crystalline ZnO, where we set no bar as measured slopes disagree, HSE06's diffusivity at 300 °C was about 85 times two measured ones, which traps may lower. Models of films' anneals and transistors' drift that were built on like calculations have missed their tests against measurements."], "members": [{"member": "In:Ga:Zn = 2:1:3, cooled at 10 K/ps", "note": "Over 25 of 28 sites, with a standard error of about 0.26.", "r²SCAN": 9.5, "HSE06": 9.4, "DD-PBE0": 9.4, "HISS": 9.0, "HSE06, relaxed": 9.4}, {"member": "In:Ga:Zn = 5:1:3, cooled at 10 K/ps", "note": "Over 19 of 24 sites, with a standard error of about 0.39. At 1 of the 24 sites the hop is too fast for the theory in some method, and the mean takes its formula's rate all the same, up to kT/h.", "r²SCAN": 8.6, "HSE06": 8.3, "DD-PBE0": 8.3, "HISS": 7.8, "HSE06, relaxed": 8.4}], "agreement": {"margin": 0.56, "all methods": {"on_each_member's_sign": {"agree": 2, "disagree": 0}, "on_each_pair's_order": {"agree": 1, "disagree": 0}}, "HSE06 against r²SCAN": {"on_each_member's_sign": {"agree": 2, "disagree": 0}, "on_each_pair's_order": {"agree": 1, "disagree": 0}, "mean_difference": -0.2, "mean_absolute_difference_as_percent_of_the_mean_size": 2.2, "mean_absolute_difference_in_changes_between_members_as_percent_of_their_mean_size": 22.2}, "DD-PBE0 against r²SCAN": {"on_each_member's_sign": {"agree": 2, "disagree": 0}, "on_each_pair's_order": {"agree": 1, "disagree": 0}, "mean_difference": -0.2, "mean_absolute_difference_as_percent_of_the_mean_size": 2.2, "mean_absolute_difference_in_changes_between_members_as_percent_of_their_mean_size": 22.2}, "HISS against r²SCAN": {"on_each_member's_sign": {"agree": 2, "disagree": 0}, "on_each_pair's_order": {"agree": 1, "disagree": 0}, "mean_difference": -0.65, "mean_absolute_difference_as_percent_of_the_mean_size": 7.2, "mean_absolute_difference_in_changes_between_members_as_percent_of_their_mean_size": 33.3}, "HSE06, relaxed against r²SCAN": {"on_each_member's_sign": {"agree": 2, "disagree": 0}, "on_each_pair's_order": {"agree": 1, "disagree": 0}, "mean_difference": -0.15, "mean_absolute_difference_as_percent_of_the_mean_size": 1.7, "mean_absolute_difference_in_changes_between_members_as_percent_of_their_mean_size": 11.1}}}, {"quantity": "the mean over sites of the barrier of the lowest hop found at charge −1 (from H on metal to a hydroxyl), in eV", "methods_and_checks": ["Plane-wave PAW DFT, in periodic amorphous cells of about 72 metal atoms that a learned potential quenched and r²SCAN relaxed. r²SCAN found the structures, and the hybrids are single points there. DD-PBE0 has 1/ε∞ of exact exchange, and HISS is a double range-separated hybrid. \"HSE06, relaxed\" is no single point, but has each structure converged again in HSE06. At each charge DFT relaxed starting structures about the site, and for a full shell that stayed there a learned potential proposed more. The lowest form at the site was taken, which needn't be the lowest in the cell. Where hops were searched, it then settled, step by step, into any lower minimum that it reaches with its electrons kept, either over less than 0.2 eV or, if that minimum is no hop away, by a way no higher than its lowest hop. Values are for the settled form unless they say otherwise. H was searched throughout one sphere, of radius 3.5 Å about an O, so its forms lie at different places. At +1 it's a hydroxyl. At −1 it was searched as H⁻ on metal, and separately as a hydroxyl beside two electrons that metals trap within 4.2 Å of the H, and a level takes the lower of those in each method unless it says otherwise. That second search mostly began by drawing two metals together as the O between them made way. It had no learned potential, hops or settling, so how fast its form arises is unknown, and charge 0 wasn't started from it. A hop moves an O or H by over 1.5 Å to another site, or changes what an H is bonded to. It keeps any trapped electrons at every minimum and saddle on its way, and in r²SCAN has a barrier back of at least 0.15 eV. Its barrier is r²SCAN's highest saddle over the start, with no zero-point energy or correction for images. Where it has several, those within 0.1 eV of that one were tested too, and some lower ones, as where its prefactor is large. Its rate adds the waiting time over any of them that lengthens the wait by a quarter or more in some method. An untested one may still be the slowest. A rate is along that one way, and counts no time in any minimum but the start. A hop's end may fall further. A single hop may be undone, so these aren't the activation energies of diffusion. A hop is a site's lowest of its sort in r²SCAN, even where the defect would sooner ionise. A site has no value where none of that sort was converged, and may have none where its search suggests a lower one, so those that have one needn't be typical. Nor has it one in a method in which the hop is shallow, with a filled level at its start or a counted saddle over the conduction edge or within 0.3 eV of it. Two sites of a cell that give the same values, as where they lead to one form, count once. The methods share their sites, so they can agree on a difference that is only the sites' scatter, and the margin is only about one standard error of a difference. Against the RPA at the same structures, 36 barriers of defects with H were on average 12% lower in r²SCAN, and 7 to 8% in HSE06 and DD-PBE0, while HISS's scattered by 12%. For 24 of bare vacancies, the root mean square difference was 5% in HSE06 and DD-PBE0, 10% in r²SCAN and 14% in HISS. Converged again in cells eight times as large, in r²SCAN at the lower cutoff, 61 barriers moved by 0.10 eV (root mean square; 12% of their mean), and most where the defect rearranges the film widely. Nine more had saddles whose filled level lay over r²SCAN's conduction edge or within 0.3 eV of it, and at least four of those ionised. Even with their electrons kept at the defect, the nine fell by 25% on average (17% in HSE06 at those structures), and two by over 75%. We found no measurement of single hops in a film, or of H⁻'s, so only H⁺'s long-range diffusion was tested. For H⁺ in crystalline In₂O₃, HSE06's diffusivity at 450 °C was 6 times the measured one, within our bar of 30 times, but its activation energy was 44% (0.21 eV) too high, which misses our bar of 25%. In amorphous InGaZnO₄, HSE06's diffusivity (a geometric mean of eight cells) was off from four measured ones by a factor of 12 (from the logarithms' root mean square), within the bar of 30, being about 12 times too low at 100 °C and 19 times too high at 400. Its activation energy was 54% (0.44 eV) over the slope through those four, which misses the bar of 25%, and the other methods' were 46 to 68% over. The search was widened after the first comparison, in which HSE06 had a factor of 14 and 61%. The four are from one study, by way of a later paper's figure, of films rich in H whose ratio we took to be 1:1:1, and don't lie on one line: deuterium's slope up to 200 °C is 0.89 eV, and H's from 300 °C is 1.29. In crystalline ZnO, where we set no bar as measured slopes disagree, HSE06's diffusivity at 300 °C was about 85 times two measured ones, which traps may lower. Models of films' anneals and transistors' drift that were built on like calculations have missed their tests against measurements."], "members": [{"member": "In:Ga:Zn = 2:1:3, cooled at 10 K/ps", "note": "Over 11 of 28 sites, with a standard error of about 0.09. In r²SCAN the defect would probably ionise first at 3 of them, and the hop is shallow at 7 of them, where a larger cell would probably lower its barrier.", "HSE06": 1.03, "DD-PBE0": 1.05, "HISS": 1.22, "HSE06, relaxed": 1.03}, {"member": "In:Ga:Zn = 5:1:3, cooled at 10 K/ps", "note": "Over 4 of 24 sites, with a standard error of about 0.08. In r²SCAN the defect would probably ionise first at 1 of them, and the hop is shallow at 4 of them, where a larger cell would probably lower its barrier.", "HSE06": 0.97, "DD-PBE0": 0.99, "HISS": 1.19, "HSE06, relaxed": 0.97}], "agreement": {"margin": 0.13, "all methods": {"on_each_member's_sign": {"agree": 2, "disagree": 0}, "on_each_pair's_order": {"agree": 0, "disagree": 0, "too_close_to_tell": 1}}, "DD-PBE0 against HSE06": {"on_each_member's_sign": {"agree": 2, "disagree": 0}, "on_each_pair's_order": {"agree": 0, "disagree": 0, "too_close_to_tell": 1}, "mean_difference": 0.02, "mean_absolute_difference_as_percent_of_the_mean_size": 2.0, "mean_absolute_difference_in_changes_between_members_as_percent_of_their_mean_size": null}, "HISS against HSE06": {"on_each_member's_sign": {"agree": 2, "disagree": 0}, "on_each_pair's_order": {"agree": 0, "disagree": 0, "too_close_to_tell": 1}, "mean_difference": 0.205, "mean_absolute_difference_as_percent_of_the_mean_size": 20.5, "mean_absolute_difference_in_changes_between_members_as_percent_of_their_mean_size": null}, "HSE06, relaxed against HSE06": {"on_each_member's_sign": {"agree": 2, "disagree": 0}, "on_each_pair's_order": {"agree": 0, "disagree": 0, "too_close_to_tell": 1}, "mean_difference": 0.0, "mean_absolute_difference_as_percent_of_the_mean_size": 0.0, "mean_absolute_difference_in_changes_between_members_as_percent_of_their_mean_size": null}}}, {"quantity": "the mean over sites of log10 of the rate per second of the lowest hop found at charge −1 (from H on metal to a hydroxyl), at 400 °C", "methods_and_checks": ["Plane-wave PAW DFT, in periodic amorphous cells of about 72 metal atoms that a learned potential quenched and r²SCAN relaxed. r²SCAN found the structures, and the hybrids are single points there. DD-PBE0 has 1/ε∞ of exact exchange, and HISS is a double range-separated hybrid. \"HSE06, relaxed\" is no single point, but has each structure converged again in HSE06. At each charge DFT relaxed starting structures about the site, and for a full shell that stayed there a learned potential proposed more. The lowest form at the site was taken, which needn't be the lowest in the cell. Where hops were searched, it then settled, step by step, into any lower minimum that it reaches with its electrons kept, either over less than 0.2 eV or, if that minimum is no hop away, by a way no higher than its lowest hop. Values are for the settled form unless they say otherwise. H was searched throughout one sphere, of radius 3.5 Å about an O, so its forms lie at different places. At +1 it's a hydroxyl. At −1 it was searched as H⁻ on metal, and separately as a hydroxyl beside two electrons that metals trap within 4.2 Å of the H, and a level takes the lower of those in each method unless it says otherwise. That second search mostly began by drawing two metals together as the O between them made way. It had no learned potential, hops or settling, so how fast its form arises is unknown, and charge 0 wasn't started from it. A hop moves an O or H by over 1.5 Å to another site, or changes what an H is bonded to. It keeps any trapped electrons at every minimum and saddle on its way, and in r²SCAN has a barrier back of at least 0.15 eV. Its barrier is r²SCAN's highest saddle over the start, with no zero-point energy or correction for images. Where it has several, those within 0.1 eV of that one were tested too, and some lower ones, as where its prefactor is large. Its rate adds the waiting time over any of them that lengthens the wait by a quarter or more in some method. An untested one may still be the slowest. A rate is along that one way, and counts no time in any minimum but the start. A hop's end may fall further. A single hop may be undone, so these aren't the activation energies of diffusion. A hop is a site's lowest of its sort in r²SCAN, even where the defect would sooner ionise. A site has no value where none of that sort was converged, and may have none where its search suggests a lower one, so those that have one needn't be typical. Nor has it one in a method in which the hop is shallow, with a filled level at its start or a counted saddle over the conduction edge or within 0.3 eV of it. Rates are from harmonic transition-state theory with quantum modes and no thermal expansion, times Skodje and Truhlar's tunnelling factor for a parabolic barrier. A prefactor is one saddle's rate divided by exp(−barrier/kT), so it includes the zero-point energy, which the barrier leaves out. Every method's rate has r²SCAN's prefactor, in which any other mode within 15 cm⁻¹ of zero counts as 15. Two sites of a cell that give the same values, as where they lead to one form, count once. The methods share their sites, so they can agree on a difference that is only the sites' scatter, and the margin is only about one standard error of a difference. Against the RPA at the same structures, 36 barriers of defects with H were on average 12% lower in r²SCAN, and 7 to 8% in HSE06 and DD-PBE0, while HISS's scattered by 12%. For 24 of bare vacancies, the root mean square difference was 5% in HSE06 and DD-PBE0, 10% in r²SCAN and 14% in HISS. Converged again in cells eight times as large, in r²SCAN at the lower cutoff, 61 barriers moved by 0.10 eV (root mean square; 12% of their mean), and most where the defect rearranges the film widely. Nine more had saddles whose filled level lay over r²SCAN's conduction edge or within 0.3 eV of it, and at least four of those ionised. Even with their electrons kept at the defect, the nine fell by 25% on average (17% in HSE06 at those structures), and two by over 75%. We found no measurement of single hops in a film, or of H⁻'s, so only H⁺'s long-range diffusion was tested. For H⁺ in crystalline In₂O₃, HSE06's diffusivity at 450 °C was 6 times the measured one, within our bar of 30 times, but its activation energy was 44% (0.21 eV) too high, which misses our bar of 25%. In amorphous InGaZnO₄, HSE06's diffusivity (a geometric mean of eight cells) was off from four measured ones by a factor of 12 (from the logarithms' root mean square), within the bar of 30, being about 12 times too low at 100 °C and 19 times too high at 400. Its activation energy was 54% (0.44 eV) over the slope through those four, which misses the bar of 25%, and the other methods' were 46 to 68% over. The search was widened after the first comparison, in which HSE06 had a factor of 14 and 61%. The four are from one study, by way of a later paper's figure, of films rich in H whose ratio we took to be 1:1:1, and don't lie on one line: deuterium's slope up to 200 °C is 0.89 eV, and H's from 300 °C is 1.29. In crystalline ZnO, where we set no bar as measured slopes disagree, HSE06's diffusivity at 300 °C was about 85 times two measured ones, which traps may lower. Models of films' anneals and transistors' drift that were built on like calculations have missed their tests against measurements."], "members": [{"member": "In:Ga:Zn = 2:1:3, cooled at 10 K/ps", "note": "Over 11 of 28 sites, with a standard error of about 0.64. In r²SCAN the defect would probably ionise first at 3 of them, and the hop is shallow at 7 of them, where a larger cell would probably lower its barrier.", "HSE06": 6.2, "DD-PBE0": 6.0, "HISS": 4.7, "HSE06, relaxed": 6.2}, {"member": "In:Ga:Zn = 5:1:3, cooled at 10 K/ps", "note": "Over 4 of 24 sites, with a standard error of about 0.35. In r²SCAN the defect would probably ionise first at 1 of them, and the hop is shallow at 4 of them, where a larger cell would probably lower its barrier.", "HSE06": 6.6, "DD-PBE0": 6.5, "HISS": 5.1, "HSE06, relaxed": 6.7}], "agreement": {"margin": 0.91, "all methods": {"on_each_member's_sign": {"agree": 2, "disagree": 0}, "on_each_pair's_order": {"agree": 0, "disagree": 0, "too_close_to_tell": 1}}, "DD-PBE0 against HSE06": {"on_each_member's_sign": {"agree": 2, "disagree": 0}, "on_each_pair's_order": {"agree": 0, "disagree": 0, "too_close_to_tell": 1}, "mean_difference": -0.15, "mean_absolute_difference_as_percent_of_the_mean_size": 2.3, "mean_absolute_difference_in_changes_between_members_as_percent_of_their_mean_size": null}, "HISS against HSE06": {"on_each_member's_sign": {"agree": 2, "disagree": 0}, "on_each_pair's_order": {"agree": 0, "disagree": 0, "too_close_to_tell": 1}, "mean_difference": -1.5, "mean_absolute_difference_as_percent_of_the_mean_size": 23.4, "mean_absolute_difference_in_changes_between_members_as_percent_of_their_mean_size": null}, "HSE06, relaxed against HSE06": {"on_each_member's_sign": {"agree": 2, "disagree": 0}, "on_each_pair's_order": {"agree": 0, "disagree": 0, "too_close_to_tell": 1}, "mean_difference": 0.05, "mean_absolute_difference_as_percent_of_the_mean_size": 0.8, "mean_absolute_difference_in_changes_between_members_as_percent_of_their_mean_size": null}}}, {"quantity": "the mean over sites of the barrier of the lowest hop found at charge −1 (H moves among the metals), in eV", "methods_and_checks": ["Plane-wave PAW DFT, in periodic amorphous cells of about 72 metal atoms that a learned potential quenched and r²SCAN relaxed. r²SCAN found the structures, and the hybrids are single points there. DD-PBE0 has 1/ε∞ of exact exchange, and HISS is a double range-separated hybrid. \"HSE06, relaxed\" is no single point, but has each structure converged again in HSE06. At each charge DFT relaxed starting structures about the site, and for a full shell that stayed there a learned potential proposed more. The lowest form at the site was taken, which needn't be the lowest in the cell. Where hops were searched, it then settled, step by step, into any lower minimum that it reaches with its electrons kept, either over less than 0.2 eV or, if that minimum is no hop away, by a way no higher than its lowest hop. Values are for the settled form unless they say otherwise. H was searched throughout one sphere, of radius 3.5 Å about an O, so its forms lie at different places. At +1 it's a hydroxyl. At −1 it was searched as H⁻ on metal, and separately as a hydroxyl beside two electrons that metals trap within 4.2 Å of the H, and a level takes the lower of those in each method unless it says otherwise. That second search mostly began by drawing two metals together as the O between them made way. It had no learned potential, hops or settling, so how fast its form arises is unknown, and charge 0 wasn't started from it. A hop moves an O or H by over 1.5 Å to another site, or changes what an H is bonded to. It keeps any trapped electrons at every minimum and saddle on its way, and in r²SCAN has a barrier back of at least 0.15 eV. Its barrier is r²SCAN's highest saddle over the start, with no zero-point energy or correction for images. Where it has several, those within 0.1 eV of that one were tested too, and some lower ones, as where its prefactor is large. Its rate adds the waiting time over any of them that lengthens the wait by a quarter or more in some method. An untested one may still be the slowest. A rate is along that one way, and counts no time in any minimum but the start. A hop's end may fall further. A single hop may be undone, so these aren't the activation energies of diffusion. A hop is a site's lowest of its sort in r²SCAN, even where the defect would sooner ionise. A site has no value where none of that sort was converged, and may have none where its search suggests a lower one, so those that have one needn't be typical. Nor has it one in a method in which the hop is shallow, with a filled level at its start or a counted saddle over the conduction edge or within 0.3 eV of it. Two sites of a cell that give the same values, as where they lead to one form, count once. The methods share their sites, so they can agree on a difference that is only the sites' scatter, and the margin is only about one standard error of a difference. Against the RPA at the same structures, 36 barriers of defects with H were on average 12% lower in r²SCAN, and 7 to 8% in HSE06 and DD-PBE0, while HISS's scattered by 12%. For 24 of bare vacancies, the root mean square difference was 5% in HSE06 and DD-PBE0, 10% in r²SCAN and 14% in HISS. Converged again in cells eight times as large, in r²SCAN at the lower cutoff, 61 barriers moved by 0.10 eV (root mean square; 12% of their mean), and most where the defect rearranges the film widely. Nine more had saddles whose filled level lay over r²SCAN's conduction edge or within 0.3 eV of it, and at least four of those ionised. Even with their electrons kept at the defect, the nine fell by 25% on average (17% in HSE06 at those structures), and two by over 75%. We found no measurement of single hops in a film, or of H⁻'s, so only H⁺'s long-range diffusion was tested. For H⁺ in crystalline In₂O₃, HSE06's diffusivity at 450 °C was 6 times the measured one, within our bar of 30 times, but its activation energy was 44% (0.21 eV) too high, which misses our bar of 25%. In amorphous InGaZnO₄, HSE06's diffusivity (a geometric mean of eight cells) was off from four measured ones by a factor of 12 (from the logarithms' root mean square), within the bar of 30, being about 12 times too low at 100 °C and 19 times too high at 400. Its activation energy was 54% (0.44 eV) over the slope through those four, which misses the bar of 25%, and the other methods' were 46 to 68% over. The search was widened after the first comparison, in which HSE06 had a factor of 14 and 61%. The four are from one study, by way of a later paper's figure, of films rich in H whose ratio we took to be 1:1:1, and don't lie on one line: deuterium's slope up to 200 °C is 0.89 eV, and H's from 300 °C is 1.29. In crystalline ZnO, where we set no bar as measured slopes disagree, HSE06's diffusivity at 300 °C was about 85 times two measured ones, which traps may lower. Models of films' anneals and transistors' drift that were built on like calculations have missed their tests against measurements."], "members": [{"member": "In:Ga:Zn = 2:1:3, cooled at 10 K/ps", "note": "Over 20 of 28 sites, with a standard error of about 0.07. In r²SCAN the defect would probably ionise first at 4 of them.", "r²SCAN": 0.78, "HSE06": 0.81, "DD-PBE0": 0.81, "HISS": 0.89, "HSE06, relaxed": 0.81}, {"member": "In:Ga:Zn = 5:1:3, cooled at 10 K/ps", "note": "Over 23 of 24 sites, with a standard error of about 0.07. In r²SCAN the defect would probably ionise first at 7 of them, and the hop is shallow at 9 of them, where a larger cell would probably lower its barrier.", "HSE06": 0.77, "DD-PBE0": 0.78, "HISS": 0.82, "HSE06, relaxed": 0.77}], "agreement": {"margin": 0.1, "all methods": {"on_each_member's_sign": {"agree": 2, "disagree": 0}, "on_each_pair's_order": {"agree": 0, "disagree": 0, "too_close_to_tell": 1}}, "DD-PBE0 against HSE06": {"on_each_member's_sign": {"agree": 2, "disagree": 0}, "on_each_pair's_order": {"agree": 0, "disagree": 0, "too_close_to_tell": 1}, "mean_difference": 0.005, "mean_absolute_difference_as_percent_of_the_mean_size": 0.6, "mean_absolute_difference_in_changes_between_members_as_percent_of_their_mean_size": null}, "HISS against HSE06": {"on_each_member's_sign": {"agree": 2, "disagree": 0}, "on_each_pair's_order": {"agree": 0, "disagree": 0, "too_close_to_tell": 1}, "mean_difference": 0.065, "mean_absolute_difference_as_percent_of_the_mean_size": 8.2, "mean_absolute_difference_in_changes_between_members_as_percent_of_their_mean_size": null}, "HSE06, relaxed against HSE06": {"on_each_member's_sign": {"agree": 2, "disagree": 0}, "on_each_pair's_order": {"agree": 0, "disagree": 0, "too_close_to_tell": 1}, "mean_difference": 0.0, "mean_absolute_difference_as_percent_of_the_mean_size": 0.0, "mean_absolute_difference_in_changes_between_members_as_percent_of_their_mean_size": null}}}, {"quantity": "the mean over sites of log10 of the rate per second of the lowest hop found at charge −1 (H moves among the metals), at 400 °C", "methods_and_checks": ["Plane-wave PAW DFT, in periodic amorphous cells of about 72 metal atoms that a learned potential quenched and r²SCAN relaxed. r²SCAN found the structures, and the hybrids are single points there. DD-PBE0 has 1/ε∞ of exact exchange, and HISS is a double range-separated hybrid. \"HSE06, relaxed\" is no single point, but has each structure converged again in HSE06. At each charge DFT relaxed starting structures about the site, and for a full shell that stayed there a learned potential proposed more. The lowest form at the site was taken, which needn't be the lowest in the cell. Where hops were searched, it then settled, step by step, into any lower minimum that it reaches with its electrons kept, either over less than 0.2 eV or, if that minimum is no hop away, by a way no higher than its lowest hop. Values are for the settled form unless they say otherwise. H was searched throughout one sphere, of radius 3.5 Å about an O, so its forms lie at different places. At +1 it's a hydroxyl. At −1 it was searched as H⁻ on metal, and separately as a hydroxyl beside two electrons that metals trap within 4.2 Å of the H, and a level takes the lower of those in each method unless it says otherwise. That second search mostly began by drawing two metals together as the O between them made way. It had no learned potential, hops or settling, so how fast its form arises is unknown, and charge 0 wasn't started from it. A hop moves an O or H by over 1.5 Å to another site, or changes what an H is bonded to. It keeps any trapped electrons at every minimum and saddle on its way, and in r²SCAN has a barrier back of at least 0.15 eV. Its barrier is r²SCAN's highest saddle over the start, with no zero-point energy or correction for images. Where it has several, those within 0.1 eV of that one were tested too, and some lower ones, as where its prefactor is large. Its rate adds the waiting time over any of them that lengthens the wait by a quarter or more in some method. An untested one may still be the slowest. A rate is along that one way, and counts no time in any minimum but the start. A hop's end may fall further. A single hop may be undone, so these aren't the activation energies of diffusion. A hop is a site's lowest of its sort in r²SCAN, even where the defect would sooner ionise. A site has no value where none of that sort was converged, and may have none where its search suggests a lower one, so those that have one needn't be typical. Nor has it one in a method in which the hop is shallow, with a filled level at its start or a counted saddle over the conduction edge or within 0.3 eV of it. Rates are from harmonic transition-state theory with quantum modes and no thermal expansion, times Skodje and Truhlar's tunnelling factor for a parabolic barrier. A prefactor is one saddle's rate divided by exp(−barrier/kT), so it includes the zero-point energy, which the barrier leaves out. Every method's rate has r²SCAN's prefactor, in which any other mode within 15 cm⁻¹ of zero counts as 15. Two sites of a cell that give the same values, as where they lead to one form, count once. The methods share their sites, so they can agree on a difference that is only the sites' scatter, and the margin is only about one standard error of a difference. Against the RPA at the same structures, 36 barriers of defects with H were on average 12% lower in r²SCAN, and 7 to 8% in HSE06 and DD-PBE0, while HISS's scattered by 12%. For 24 of bare vacancies, the root mean square difference was 5% in HSE06 and DD-PBE0, 10% in r²SCAN and 14% in HISS. Converged again in cells eight times as large, in r²SCAN at the lower cutoff, 61 barriers moved by 0.10 eV (root mean square; 12% of their mean), and most where the defect rearranges the film widely. Nine more had saddles whose filled level lay over r²SCAN's conduction edge or within 0.3 eV of it, and at least four of those ionised. Even with their electrons kept at the defect, the nine fell by 25% on average (17% in HSE06 at those structures), and two by over 75%. We found no measurement of single hops in a film, or of H⁻'s, so only H⁺'s long-range diffusion was tested. For H⁺ in crystalline In₂O₃, HSE06's diffusivity at 450 °C was 6 times the measured one, within our bar of 30 times, but its activation energy was 44% (0.21 eV) too high, which misses our bar of 25%. In amorphous InGaZnO₄, HSE06's diffusivity (a geometric mean of eight cells) was off from four measured ones by a factor of 12 (from the logarithms' root mean square), within the bar of 30, being about 12 times too low at 100 °C and 19 times too high at 400. Its activation energy was 54% (0.44 eV) over the slope through those four, which misses the bar of 25%, and the other methods' were 46 to 68% over. The search was widened after the first comparison, in which HSE06 had a factor of 14 and 61%. The four are from one study, by way of a later paper's figure, of films rich in H whose ratio we took to be 1:1:1, and don't lie on one line: deuterium's slope up to 200 °C is 0.89 eV, and H's from 300 °C is 1.29. In crystalline ZnO, where we set no bar as measured slopes disagree, HSE06's diffusivity at 300 °C was about 85 times two measured ones, which traps may lower. Models of films' anneals and transistors' drift that were built on like calculations have missed their tests against measurements."], "members": [{"member": "In:Ga:Zn = 2:1:3, cooled at 10 K/ps", "note": "Over 20 of 28 sites, with a standard error of about 0.53. In r²SCAN the defect would probably ionise first at 4 of them.", "r²SCAN": 7.7, "HSE06": 7.5, "DD-PBE0": 7.4, "HISS": 6.8, "HSE06, relaxed": 7.5}, {"member": "In:Ga:Zn = 5:1:3, cooled at 10 K/ps", "note": "Over 23 of 24 sites, with a standard error of about 0.56. In r²SCAN the defect would probably ionise first at 7 of them, and the hop is shallow at 9 of them, where a larger cell would probably lower its barrier.", "HSE06": 7.3, "DD-PBE0": 7.3, "HISS": 6.9, "HSE06, relaxed": 7.3}], "agreement": {"margin": 0.79, "all methods": {"on_each_member's_sign": {"agree": 2, "disagree": 0}, "on_each_pair's_order": {"agree": 0, "disagree": 0, "too_close_to_tell": 1}}, "DD-PBE0 against HSE06": {"on_each_member's_sign": {"agree": 2, "disagree": 0}, "on_each_pair's_order": {"agree": 0, "disagree": 0, "too_close_to_tell": 1}, "mean_difference": -0.05, "mean_absolute_difference_as_percent_of_the_mean_size": 0.7, "mean_absolute_difference_in_changes_between_members_as_percent_of_their_mean_size": null}, "HISS against HSE06": {"on_each_member's_sign": {"agree": 2, "disagree": 0}, "on_each_pair's_order": {"agree": 0, "disagree": 0, "too_close_to_tell": 1}, "mean_difference": -0.55, "mean_absolute_difference_as_percent_of_the_mean_size": 7.4, "mean_absolute_difference_in_changes_between_members_as_percent_of_their_mean_size": null}, "HSE06, relaxed against HSE06": {"on_each_member's_sign": {"agree": 2, "disagree": 0}, "on_each_pair's_order": {"agree": 0, "disagree": 0, "too_close_to_tell": 1}, "mean_difference": 0.0, "mean_absolute_difference_as_percent_of_the_mean_size": 0.0, "mean_absolute_difference_in_changes_between_members_as_percent_of_their_mean_size": null}}}]}